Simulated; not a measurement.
{"material": "Br in Co at 550 K", "family": "solutes at the grain boundaries of liners, plugs and other chip metals", "design": {"metal": "Co", "solute": "Br", "kelvin": 550}, "subject": "A solute's segregation to high-angle grain boundaries of a metal", "method": "The DFT code: r²SCAN with PAW at 420 eV and Gaussian smearing of 0.2 eV, extrapolated to none, with spin where the host is Co, and a starting spin on solutes that may keep one. One solute lies in a crystal of 96 to 128 atoms, or at one of three high-angle boundaries in a periodic bicrystal of 80 to 112. The learned potential PET-OMat (or PET-MAD, for Ti, and for O and F in Co, Mo and W) picks up to four sites at each, and DFT relaxes them. The boundaries' widths, the harmonic vibrations and the thermal expansion come from such a potential. White and Coghlan's isotherm combines the sites. Each energy is corrected, from DFT's stress, for the strain that the cell would release if the grain could swell or the boundary widen. The boundary's stiffness is the potential's.", "check_against_measurements": {"summary": "No usable free energy of one solute was found measured in any of these metals, so the checks are on others. On fourteen pairs in Cu, Ni, Al, Pt and Nb, the change between two solutes was 0.28 eV off, against 0.46 for predicting no change, and on ten in Fe it was 0.55 against 0.35, mostly since P and S were 1.1 and 0.7 eV too strong, with nearly every large change in the right direction. The measured values were about 0.6 of ours, so the error grows with the strength. Four pairs in hcp metals were checked, which is too few for a verdict. Ca and Y in Mg (−0.37 and −0.25 eV) were near the −0.32 and −0.27 that we derived from single boundaries' profiles (Mouhib 2024, whose own value from the peak is about −0.16, and Robson 2016). Co and Cr in Zr were too strong by 1.2 and 0.5 eV, against tracer diffusion's −0.07 and 0 (Corvalán Moya 2007), and the cause is unchecked. In an as-grown Ru film, which needn't be at equilibrium, one impurity that segregates in our calculation wasn't enriched at the boundaries (Wang and co-workers). Nothing checks the deepest site or the added volume, and the clean boundaries' energies, which the reports print, failed a check against hot metals, by threefold in W and Mo.", "properties": {"free energy of segregation to the boundaries": {"bar": "unchecked", "least_change_taken_as_resolved": "0.7 eV"}}, "failed": {"a clean boundary's energy": "an error in a change of 0.60 in the logarithm, against a bar of 0.30 and 0.50 for predicting no change"}}, "limits": "Three ordered boundaries stand for a polycrystal's. The sites fill independently, so solutes neither attract nor repel one another, beyond their own images 5 to 10 Å away. Whether the solute would dissolve or precipitate isn't tested. A site is set aside if the boundary rebuilds around it and stays so without the solute. In the small cell one grain can slide about 1 Å towards a solute. Such sites are kept, and their number is rough. A solute with no preference comes out near −0.05 eV, since the sites that are counted can make several monolayers. The boundaries in Ti, hcp Co and Au include twins or other boundaries of low energy, since some that are more general rebuild in the potential. r²SCAN in the DFT code gives hcp Co a fault of −75 mJ/m², against a measured 27 (Korner 1983), and magnetises Pd, which is held nonmagnetic here. The causes are unchecked. A solute with spin starts from one state in each cell, and no lower one is sought. In test cells of non-magnetic metals, of which only Cu's had a grain boundary, other starts lowered none by more than 0.13 eV, except Co in Au (0.7 eV). At the twist boundaries of Ti and hcp Co, the k-mesh lacks some of the cell's symmetry along its long axis, which the DFT code may warn of. The effect wasn't measured.", "values": [{"property": "volume that one dissolved atom adds", "value": 7.688, "unit": "Å³"}, {"property": "free energy of segregation to the boundaries", "value": -1.515, "unit": "eV"}, {"property": "segregation energy at the deepest site that was calculated", "value": -1.572, "unit": "eV"}], "free_energy_of_segregation_eV_by_kelvin": {"400": -1.521, "500": -1.516, "600": -1.513, "700": -1.512, "800": -1.511, "900": -1.511}, "report": "Co is fcc here, with a = 3.514 Å and a bulk modulus of 210 GPa, and is ferromagnetic, with 1.95 µB an atom.\nIn the grain, Br (in place of one Co, 12 neighbours at 2.58 Å and the next at 3.52) changes the volume by +7.69 Å³, or +71% of one Co atom's. The learned potential PET-OMat relaxed that cell, and r²SCAN relaxed it further.\nThe energy to move one Br from the grain to each site, without vibrations, so that a negative one attracts it. The learned potential PET-OMat picked and first relaxed these sites, and r²SCAN in the DFT code relaxed them further wherever its forces asked for that. A site's number names a place in that clean boundary, and is the same for every solute in this metal. Its count can take in other sites that are nearly alike.\n  Σ5(210) tilt, clean 1.48 J/m² at 0 K:\n    -1.57 eV, counted as 14.5 sites/nm² (in place of one Co, 0.1 Å from site 1, with like sites only 2.18 Å apart, 10 neighbours at 2.26–2.93 Å and the next at 3.38)\n    -1.44 eV, counted as 7.2 sites/nm² (in place of one Co, 0.4 Å from site 3, 12 neighbours at 2.41–2.93 Å and the next at 3.53)\n    -1.31 eV, counted as 7.2 sites/nm² (in place of one Co, 0.8 Å from site 2, 6 neighbours at 2.40–2.54 Å and the next at 2.95)\n  Σ5(310) tilt, clean 1.42 J/m² at 0 K:\n    -1.55 eV, counted as 10.2 sites/nm² (in place of one Co, 0.1 Å from site 3, with like sites only 2.21 Å apart, 10 neighbours at 2.27–2.80 Å and the next at 3.40)\n    -1.41 eV, counted as 5.1 sites/nm² (in place of one Co, 0.4 Å from site 2, 16 neighbours at 2.48–3.26 Å and the next at 3.56)\n    -1.21 eV, counted as 5.1 sites/nm² (in place of one Co, 0.0 Å from site 1, 10 neighbours at 2.47–2.79 Å and the next at 3.42)\n  Σ5(100) twist, clean 1.22 J/m² at 0 K:\n    -1.29 eV, counted as 13.0 sites/nm² (in place of one Co, 0.2 Å from site 3, 10 neighbours at 2.41–2.78 Å and the next at 3.42)\n    -1.06 eV, counted as 3.2 sites/nm² (in place of one Co, 0.3 Å from site 5, 12 neighbours at 2.47–2.86 Å and the next at 3.45), with an unstable mode in the potential\n    -0.67 eV, counted as 16.2 sites/nm² (in place of one Co, 0.1 Å from site 6, with like sites only 2.45 Å apart, 11 neighbours at 2.34–2.77 Å and the next at 3.44)\nTo the three boundaries together, at 550 K and a quarter of a monolayer, the free energy of segregation is -1.51 eV. It would be -1.51 without the vibrations and thermal expansion, which are the learned potential's, on the structures that it relaxed.\nThe isotherm gives every solute a lone atom's energy, even on neighbouring sites. If only every second one could fill where like sites are marked as close, and no site but those listed, the free energy would be -1.48 eV.", "cells": [{"cell": "clean grain", "dft_version": "0.2.0", "k_mesh": [6, 6, 6], "energy_eV": -554207.6411889852, "stress_GPa": [[0.1289, 0.0, -0.0], [0.0, 0.1289, 0.0], [-0.0, 0.0, 0.1289]], "total_site_moment_bohr_magnetons": 210.28, "start_made_by": "the ideal lattice", "start_angstrom": {"symbols": ["Co", "Co", "Co", "Co", "Co", "Co", "Co", "Co", "Co", "Co", "Co", "Co", "Co", "Co", "Co", "Co", "Co", "Co", "Co", "Co", "Co", "Co", "Co", "Co", "Co", "Co", "Co", "Co", "Co", "Co", "Co", "Co", "Co", "Co", "Co", "Co", "Co", "Co", "Co", "Co", "Co", "Co", "Co", "Co", "Co", "Co", "Co", "Co", "Co", "Co", "Co", "Co", "Co", "Co", "Co", "Co", "Co", "Co", "Co", "Co", "Co", "Co", "Co", "Co", "Co", "Co", "Co", "Co", "Co", "Co", "Co", "Co", "Co", "Co", "Co", "Co", "Co", "Co", "Co", "Co", "Co", "Co", "Co", "Co", "Co", "Co", "Co", "Co", "Co", "Co", "Co", "Co", "Co", "Co", "Co", "Co", "Co", "Co", "Co", "Co", "Co", "Co", "Co", "Co", "Co", "Co", "Co", "Co"], "cell": [[10.5414, 0.0, 0.0], [0.0, 10.5414, 0.0], [0.0, 0.0, 10.5414]], "positions": [[0.0, 0.0, 0.0], [0.0, 1.7569, 1.7569], [1.7569, 0.0, 1.7569], [1.7569, 1.7569, 0.0], [0.0, 0.0, 3.5138], [0.0, 1.7569, 5.2707], [1.7569, 0.0, 5.2707], [1.7569, 1.7569, 3.5138], [0.0, 0.0, 7.0276], [0.0, 1.7569, 8.7845], [1.7569, 0.0, 8.7845], [1.7569, 1.7569, 7.0276], [0.0, 3.5138, 0.0], [0.0, 5.2707, 1.7569], [1.7569, 3.5138, 1.7569], [1.7569, 5.2707, 0.0], [0.0, 3.5138, 3.5138], [0.0, 5.2707, 5.2707], [1.7569, 3.5138, 5.2707], [1.7569, 5.2707, 3.5138], [0.0, 3.5138, 7.0276], [0.0, 5.2707, 8.7845], [1.7569, 3.5138, 8.7845], [1.7569, 5.2707, 7.0276], [0.0, 7.0276, 0.0], [0.0, 8.7845, 1.7569], [1.7569, 7.0276, 1.7569], [1.7569, 8.7845, 0.0], [0.0, 7.0276, 3.5138], [0.0, 8.7845, 5.2707], [1.7569, 7.0276, 5.2707], [1.7569, 8.7845, 3.5138], [0.0, 7.0276, 7.0276], [0.0, 8.7845, 8.7845], [1.7569, 7.0276, 8.7845], [1.7569, 8.7845, 7.0276], [3.5138, 0.0, 0.0], [3.5138, 1.7569, 1.7569], [5.2707, 0.0, 1.7569], [5.2707, 1.7569, 0.0], [3.5138, 0.0, 3.5138], [3.5138, 1.7569, 5.2707], [5.2707, 0.0, 5.2707], [5.2707, 1.7569, 3.5138], [3.5138, 0.0, 7.0276], [3.5138, 1.7569, 8.7845], [5.2707, 0.0, 8.7845], [5.2707, 1.7569, 7.0276], [3.5138, 3.5138, 0.0], [3.5138, 5.2707, 1.7569], [5.2707, 3.5138, 1.7569], [5.2707, 5.2707, 0.0], [3.5138, 3.5138, 3.5138], [3.5138, 5.2707, 5.2707], [5.2707, 3.5138, 5.2707], [5.2707, 5.2707, 3.5138], [3.5138, 3.5138, 7.0276], [3.5138, 5.2707, 8.7845], [5.2707, 3.5138, 8.7845], [5.2707, 5.2707, 7.0276], [3.5138, 7.0276, 0.0], [3.5138, 8.7845, 1.7569], [5.2707, 7.0276, 1.7569], [5.2707, 8.7845, 0.0], [3.5138, 7.0276, 3.5138], [3.5138, 8.7845, 5.2707], [5.2707, 7.0276, 5.2707], [5.2707, 8.7845, 3.5138], [3.5138, 7.0276, 7.0276], [3.5138, 8.7845, 8.7845], [5.2707, 7.0276, 8.7845], [5.2707, 8.7845, 7.0276], [7.0276, 0.0, 0.0], [7.0276, 1.7569, 1.7569], [8.7845, 0.0, 1.7569], [8.7845, 1.7569, 0.0], [7.0276, 0.0, 3.5138], [7.0276, 1.7569, 5.2707], [8.7845, 0.0, 5.2707], [8.7845, 1.7569, 3.5138], [7.0276, 0.0, 7.0276], [7.0276, 1.7569, 8.7845], [8.7845, 0.0, 8.7845], [8.7845, 1.7569, 7.0276], [7.0276, 3.5138, 0.0], [7.0276, 5.2707, 1.7569], [8.7845, 3.5138, 1.7569], [8.7845, 5.2707, 0.0], [7.0276, 3.5138, 3.5138], [7.0276, 5.2707, 5.2707], [8.7845, 3.5138, 5.2707], [8.7845, 5.2707, 3.5138], [7.0276, 3.5138, 7.0276], [7.0276, 5.2707, 8.7845], [8.7845, 3.5138, 8.7845], [8.7845, 5.2707, 7.0276], [7.0276, 7.0276, 0.0], [7.0276, 8.7845, 1.7569], [8.7845, 7.0276, 1.7569], [8.7845, 8.7845, 0.0], [7.0276, 7.0276, 3.5138], [7.0276, 8.7845, 5.2707], [8.7845, 7.0276, 5.2707], [8.7845, 8.7845, 3.5138], [7.0276, 7.0276, 7.0276], [7.0276, 8.7845, 8.7845], [8.7845, 7.0276, 8.7845], [8.7845, 8.7845, 7.0276]]}, "relaxed_by_dft_angstrom": {"symbols": ["Co", "Co", "Co", "Co", "Co", "Co", "Co", "Co", "Co", "Co", "Co", "Co", "Co", "Co", "Co", "Co", "Co", "Co", "Co", "Co", "Co", "Co", "Co", "Co", "Co", "Co", "Co", "Co", "Co", "Co", "Co", "Co", "Co", "Co", "Co", "Co", "Co", "Co", "Co", "Co", "Co", "Co", "Co", "Co", "Co", "Co", "Co", "Co", "Co", "Co", "Co", "Co", "Co", "Co", "Co", "Co", "Co", "Co", "Co", "Co", "Co", "Co", "Co", "Co", "Co", "Co", "Co", "Co", "Co", "Co", "Co", "Co", "Co", "Co", "Co", "Co", "Co", "Co", "Co", "Co", "Co", "Co", "Co", "Co", "Co", "Co", "Co", "Co", "Co", "Co", "Co", "Co", "Co", "Co", "Co", "Co", "Co", "Co", "Co", "Co", "Co", "Co", "Co", "Co", "Co", "Co", "Co", "Co"], "cell": [[10.5414, 0.0, 0.0], [0.0, 10.5414, 0.0], [0.0, 0.0, 10.5414]], "positions": [[0.0, 0.0, 0.0], [0.0, 1.7569, 1.7569], [1.7569, 0.0, 1.7569], [1.7569, 1.7569, 0.0], [0.0, 0.0, 3.5138], [0.0, 1.7569, 5.2707], [1.7569, 0.0, 5.2707], [1.7569, 1.7569, 3.5138], [0.0, 0.0, 7.0276], [0.0, 1.7569, 8.7845], [1.7569, 0.0, 8.7845], [1.7569, 1.7569, 7.0276], [0.0, 3.5138, 0.0], [0.0, 5.2707, 1.7569], [1.7569, 3.5138, 1.7569], [1.7569, 5.2707, 0.0], [0.0, 3.5138, 3.5138], [0.0, 5.2707, 5.2707], [1.7569, 3.5138, 5.2707], [1.7569, 5.2707, 3.5138], [0.0, 3.5138, 7.0276], [0.0, 5.2707, 8.7845], [1.7569, 3.5138, 8.7845], [1.7569, 5.2707, 7.0276], [0.0, 7.0276, 0.0], [0.0, 8.7845, 1.7569], [1.7569, 7.0276, 1.7569], [1.7569, 8.7845, 0.0], [0.0, 7.0276, 3.5138], [0.0, 8.7845, 5.2707], [1.7569, 7.0276, 5.2707], [1.7569, 8.7845, 3.5138], [0.0, 7.0276, 7.0276], [0.0, 8.7845, 8.7845], [1.7569, 7.0276, 8.7845], [1.7569, 8.7845, 7.0276], [3.5138, 0.0, 0.0], [3.5138, 1.7569, 1.7569], [5.2707, 0.0, 1.7569], [5.2707, 1.7569, 0.0], [3.5138, 0.0, 3.5138], [3.5138, 1.7569, 5.2707], [5.2707, 0.0, 5.2707], [5.2707, 1.7569, 3.5138], [3.5138, 0.0, 7.0276], [3.5138, 1.7569, 8.7845], [5.2707, 0.0, 8.7845], [5.2707, 1.7569, 7.0276], [3.5138, 3.5138, 0.0], [3.5138, 5.2707, 1.7569], [5.2707, 3.5138, 1.7569], [5.2707, 5.2707, 0.0], [3.5138, 3.5138, 3.5138], [3.5138, 5.2707, 5.2707], [5.2707, 3.5138, 5.2707], [5.2707, 5.2707, 3.5138], [3.5138, 3.5138, 7.0276], [3.5138, 5.2707, 8.7845], [5.2707, 3.5138, 8.7845], [5.2707, 5.2707, 7.0276], [3.5138, 7.0276, 0.0], [3.5138, 8.7845, 1.7569], [5.2707, 7.0276, 1.7569], [5.2707, 8.7845, 0.0], [3.5138, 7.0276, 3.5138], [3.5138, 8.7845, 5.2707], [5.2707, 7.0276, 5.2707], [5.2707, 8.7845, 3.5138], [3.5138, 7.0276, 7.0276], [3.5138, 8.7845, 8.7845], [5.2707, 7.0276, 8.7845], [5.2707, 8.7845, 7.0276], [7.0276, 0.0, 0.0], [7.0276, 1.7569, 1.7569], [8.7845, 0.0, 1.7569], [8.7845, 1.7569, 0.0], [7.0276, 0.0, 3.5138], [7.0276, 1.7569, 5.2707], [8.7845, 0.0, 5.2707], [8.7845, 1.7569, 3.5138], [7.0276, 0.0, 7.0276], [7.0276, 1.7569, 8.7845], [8.7845, 0.0, 8.7845], [8.7845, 1.7569, 7.0276], [7.0276, 3.5138, 0.0], [7.0276, 5.2707, 1.7569], [8.7845, 3.5138, 1.7569], [8.7845, 5.2707, 0.0], [7.0276, 3.5138, 3.5138], [7.0276, 5.2707, 5.2707], [8.7845, 3.5138, 5.2707], [8.7845, 5.2707, 3.5138], [7.0276, 3.5138, 7.0276], [7.0276, 5.2707, 8.7845], [8.7845, 3.5138, 8.7845], [8.7845, 5.2707, 7.0276], [7.0276, 7.0276, 0.0], [7.0276, 8.7845, 1.7569], [8.7845, 7.0276, 1.7569], [8.7845, 8.7845, 0.0], [7.0276, 7.0276, 3.5138], [7.0276, 8.7845, 5.2707], [8.7845, 7.0276, 5.2707], [8.7845, 8.7845, 3.5138], [7.0276, 7.0276, 7.0276], [7.0276, 8.7845, 8.7845], [8.7845, 7.0276, 8.7845], [8.7845, 8.7845, 7.0276]]}}, {"cell": "grain with one Br", "site": "in place of one Co, 12 neighbours at 2.58 Å and the next at 3.52", "energy_from_the_grain_eV": 0.0, "dft_version": "0.2.0", "k_mesh": [6, 6, 6], "energy_eV": -551865.0063052365, "stress_GPa": [[-1.2488, 0.0, 0.0], [0.0, -1.2488, -0.0], [0.0, -0.0, -1.2488]], "total_site_moment_bohr_magnetons": 207.81, "start_made_by": "relaxation in the learned potential PET-OMat", "start_angstrom": {"symbols": ["Br", "Co", "Co", "Co", "Co", "Co", "Co", "Co", "Co", "Co", "Co", "Co", "Co", "Co", "Co", "Co", "Co", "Co", "Co", "Co", "Co", "Co", "Co", "Co", "Co", "Co", "Co", "Co", "Co", "Co", "Co", "Co", "Co", "Co", "Co", "Co", "Co", "Co", "Co", "Co", "Co", "Co", "Co", "Co", "Co", "Co", "Co", "Co", "Co", "Co", "Co", "Co", "Co", "Co", "Co", "Co", "Co", "Co", "Co", "Co", "Co", "Co", "Co", "Co", "Co", "Co", "Co", "Co", "Co", "Co", "Co", "Co", "Co", "Co", "Co", "Co", "Co", "Co", "Co", "Co", "Co", "Co", "Co", "Co", "Co", "Co", "Co", "Co", "Co", "Co", "Co", "Co", "Co", "Co", "Co", "Co", "Co", "Co", "Co", "Co", "Co", "Co", "Co", "Co", "Co", "Co", "Co", "Co"], "cell": [[10.5414, 0.0, 0.0], [0.0, 10.5414, 0.0], [0.0, 0.0, 10.5414]], "positions": [[0.001141, 0.002503, 0.005775], [0.001141, 1.837903, 1.841175], [1.836541, 0.002503, 1.841175], [1.836541, 1.837903, 0.005775], [0.001141, 0.002503, 3.5135], [0.001141, 1.757842, 5.276475], [1.75648, 0.002503, 5.276475], [1.76684, 1.768202, 3.530303], [0.001141, 0.002503, 7.03945], [0.001141, 1.837903, 8.711775], [1.836541, 0.002503, 8.711775], [1.76684, 1.768202, 7.022648], [0.001141, 3.510228, 0.005775], [0.001141, 5.273203, 1.761114], [1.76684, 3.52703, 1.771474], [1.75648, 5.273203, 0.005775], [0.001141, 3.523625, 3.526897], [0.001141, 5.273203, 5.276475], [1.761008, 3.522607, 5.276475], [1.761008, 5.273203, 3.525879], [0.001141, 3.523625, 7.026054], [0.001141, 5.273203, 8.791837], [1.76684, 3.52703, 8.781476], [1.761008, 5.273203, 7.027071], [0.001141, 7.036178, 0.005775], [0.001141, 8.708503, 1.841175], [1.76684, 7.019376, 1.771474], [1.836541, 8.708503, 0.005775], [0.001141, 7.022782, 3.526897], [0.001141, 8.788565, 5.276475], [1.761008, 7.023799, 5.276475], [1.76684, 8.778204, 3.530303], [0.001141, 7.022782, 7.026054], [0.001141, 8.708503, 8.711775], [1.76684, 7.019376, 8.781476], [1.76684, 8.778204, 7.022648], [3.508867, 0.002503, 0.005775], [3.525669, 1.768202, 1.771474], [5.271841, 0.002503, 1.761114], [5.271841, 1.757842, 0.005775], [3.522263, 0.002503, 3.526897], [3.521245, 1.762369, 5.276475], [5.271841, 0.002503, 5.276475], [5.271841, 1.762369, 3.525879], [3.522263, 0.002503, 7.026054], [3.525669, 1.768202, 8.781476], [5.271841, 0.002503, 8.791837], [5.271841, 1.762369, 7.027071], [3.522263, 3.523625, 0.005775], [3.521245, 5.273203, 1.765641], [5.271841, 3.522607, 1.765641], [5.271841, 5.273203, 0.005775], [3.520094, 3.521455, 3.524727], [3.517275, 5.273203, 5.276475], [5.271841, 3.518637, 5.276475], [5.271841, 5.273203, 3.521909], [3.520094, 3.521455, 7.028223], [3.521245, 5.273203, 8.787309], [5.271841, 3.522607, 8.787309], [5.271841, 5.273203, 7.031041], [3.522263, 7.022782, 0.005775], [3.525669, 8.778204, 1.771474], [5.271841, 7.023799, 1.765641], [5.271841, 8.788565, 0.005775], [3.520094, 7.024951, 3.524727], [3.521245, 8.784037, 5.276475], [5.271841, 7.027769, 5.276475], [5.271841, 8.784037, 3.525879], [3.520094, 7.024951, 7.028223], [3.525669, 8.778204, 8.781476], [5.271841, 7.023799, 8.787309], [5.271841, 8.784037, 7.027071], [7.034816, 0.002503, 0.005775], [7.018014, 1.768202, 1.771474], [8.707141, 0.002503, 1.841175], [8.707141, 1.837903, 0.005775], [7.02142, 0.002503, 3.526897], [7.022437, 1.762369, 5.276475], [8.787203, 0.002503, 5.276475], [8.776842, 1.768202, 3.530303], [7.02142, 0.002503, 7.026054], [7.018014, 1.768202, 8.781476], [8.707141, 0.002503, 8.711775], [8.776842, 1.768202, 7.022648], [7.02142, 3.523625, 0.005775], [7.022437, 5.273203, 1.765641], [8.776842, 3.52703, 1.771474], [8.787203, 5.273203, 0.005775], [7.023589, 3.521455, 3.524727], [7.026407, 5.273203, 5.276475], [8.782675, 3.522607, 5.276475], [8.782675, 5.273203, 3.525879], [7.023589, 3.521455, 7.028223], [7.022437, 5.273203, 8.787309], [8.776842, 3.52703, 8.781476], [8.782675, 5.273203, 7.027071], [7.02142, 7.022782, 0.005775], [7.018014, 8.778204, 1.771474], [8.776842, 7.019376, 1.771474], [8.707141, 8.708503, 0.005775], [7.023589, 7.024951, 3.524727], [7.022437, 8.784037, 5.276475], [8.782675, 7.023799, 5.276475], [8.776842, 8.778204, 3.530303], [7.023589, 7.024951, 7.028223], [7.018014, 8.778204, 8.781476], [8.776842, 7.019376, 8.781476], [8.776842, 8.778204, 7.022648]]}, "relaxed_by_dft_angstrom": {"symbols": ["Br", "Co", "Co", "Co", "Co", "Co", "Co", "Co", "Co", "Co", "Co", "Co", "Co", "Co", "Co", "Co", "Co", "Co", "Co", "Co", "Co", "Co", "Co", "Co", "Co", "Co", "Co", "Co", "Co", "Co", "Co", "Co", "Co", "Co", "Co", "Co", "Co", "Co", "Co", "Co", "Co", "Co", "Co", "Co", "Co", "Co", "Co", "Co", "Co", "Co", "Co", "Co", "Co", "Co", "Co", "Co", "Co", "Co", "Co", "Co", "Co", "Co", "Co", "Co", "Co", "Co", "Co", "Co", "Co", "Co", "Co", "Co", "Co", "Co", "Co", "Co", "Co", "Co", "Co", "Co", "Co", "Co", "Co", "Co", "Co", "Co", "Co", "Co", "Co", "Co", "Co", "Co", "Co", "Co", "Co", "Co", "Co", "Co", "Co", "Co", "Co", "Co", "Co", "Co", "Co", "Co", "Co", "Co"], "cell": [[10.5414, 0.0, 0.0], [0.0, 10.5414, 0.0], [0.0, 0.0, 10.5414]], "positions": [[0.001141, 0.002503, 0.005775], [0.001141, 1.826579, 1.829851], [1.825217, 0.002503, 1.829851], [1.825217, 1.826579, 0.005775], [0.001141, 0.002503, 3.527729], [0.001141, 1.76396, 5.276475], [1.762599, 0.002503, 5.276475], [1.768293, 1.769655, 3.527953], [0.001141, 0.002503, 7.025221], [0.001141, 1.826579, 8.723099], [1.825217, 0.002503, 8.723099], [1.768293, 1.769655, 7.024998], [0.001141, 3.524457, 0.005775], [0.001141, 5.273203, 1.767232], [1.768293, 3.524681, 1.772927], [1.762599, 5.273203, 0.005775], [0.001141, 3.526087, 3.529359], [0.001141, 5.273203, 5.276475], [1.763208, 3.523127, 5.276475], [1.763208, 5.273203, 3.526399], [0.001141, 3.526087, 7.023591], [0.001141, 5.273203, 8.785718], [1.768293, 3.524681, 8.780023], [1.763208, 5.273203, 7.026551], [0.001141, 7.021949, 0.005775], [0.001141, 8.719827, 1.829851], [1.768293, 7.021725, 1.772927], [1.825217, 8.719827, 0.005775], [0.001141, 7.020319, 3.529359], [0.001141, 8.782446, 5.276475], [1.763208, 7.023279, 5.276475], [1.768293, 8.776751, 3.527953], [0.001141, 7.020319, 7.023591], [0.001141, 8.719827, 8.723099], [1.768293, 7.021725, 8.780023], [1.768293, 8.776751, 7.024998], [3.523095, 0.002503, 0.005775], [3.523319, 1.769655, 1.772927], [5.271841, 0.002503, 1.767232], [5.271841, 1.76396, 0.005775], [3.524725, 0.002503, 3.529359], [3.521765, 1.764569, 5.276475], [5.271841, 0.002503, 5.276475], [5.271841, 1.764569, 3.526399], [3.524725, 0.002503, 7.023591], [3.523319, 1.769655, 8.780023], [5.271841, 0.002503, 8.785718], [5.271841, 1.764569, 7.026551], [3.524725, 3.526087, 0.005775], [3.521765, 5.273203, 1.767841], [5.271841, 3.523127, 1.767841], [5.271841, 5.273203, 0.005775], [3.520233, 3.521595, 3.524867], [3.519776, 5.273203, 5.276475], [5.271841, 3.521138, 5.276475], [5.271841, 5.273203, 3.52441], [3.520233, 3.521595, 7.028083], [3.521765, 5.273203, 8.785109], [5.271841, 3.523127, 8.785109], [5.271841, 5.273203, 7.02854], [3.524725, 7.020319, 0.005775], [3.523319, 8.776751, 1.772927], [5.271841, 7.023279, 1.767841], [5.271841, 8.782446, 0.005775], [3.520233, 7.024811, 3.524867], [3.521765, 8.781837, 5.276475], [5.271841, 7.025268, 5.276475], [5.271841, 8.781837, 3.526399], [3.520233, 7.024811, 7.028083], [3.523319, 8.776751, 8.780023], [5.271841, 7.023279, 8.785109], [5.271841, 8.781837, 7.026551], [7.020587, 0.002503, 0.005775], [7.020364, 1.769655, 1.772927], [8.718465, 0.002503, 1.829851], [8.718465, 1.826579, 0.005775], [7.018957, 0.002503, 3.529359], [7.021917, 1.764569, 5.276475], [8.781084, 0.002503, 5.276475], [8.77539, 1.769655, 3.527953], [7.018957, 0.002503, 7.023591], [7.020364, 1.769655, 8.780023], [8.718465, 0.002503, 8.723099], [8.77539, 1.769655, 7.024998], [7.018957, 3.526087, 0.005775], [7.021917, 5.273203, 1.767841], [8.77539, 3.524681, 1.772927], [8.781084, 5.273203, 0.005775], [7.023449, 3.521595, 3.524867], [7.023906, 5.273203, 5.276475], [8.780475, 3.523127, 5.276475], [8.780475, 5.273203, 3.526399], [7.023449, 3.521595, 7.028083], [7.021917, 5.273203, 8.785109], [8.77539, 3.524681, 8.780023], [8.780475, 5.273203, 7.026551], [7.018957, 7.020319, 0.005775], [7.020364, 8.776751, 1.772927], [8.77539, 7.021725, 1.772927], [8.718465, 8.719827, 0.005775], [7.023449, 7.024811, 3.524867], [7.021917, 8.781837, 5.276475], [8.780475, 7.023279, 5.276475], [8.77539, 8.776751, 3.527953], [7.023449, 7.024811, 7.028083], [7.020364, 8.776751, 8.780023], [8.77539, 7.021725, 8.780023], [8.77539, 8.776751, 7.024998]]}}, {"cell": "clean Σ5(210) tilt boundary", "dft_version": "0.2.0", "k_mesh": [5, 4, 2], "energy_eV": -451566.4246210194, "stress_GPa": [[1.6314, -0.0106, 0.0351], [-0.0106, 3.216, 0.0229], [0.0351, 0.0229, 0.1059]], "total_site_moment_bohr_magnetons": 171.86, "start_made_by": "relaxation in the learned potential PET-OMat", "start_angstrom": {"symbols": ["Co", "Co", "Co", "Co", "Co", "Co", "Co", "Co", "Co", "Co", "Co", "Co", "Co", "Co", "Co", "Co", "Co", "Co", "Co", "Co", "Co", "Co", "Co", "Co", "Co", "Co", "Co", "Co", "Co", "Co", "Co", "Co", "Co", "Co", "Co", "Co", "Co", "Co", "Co", "Co", "Co", "Co", "Co", "Co", "Co", "Co", "Co", "Co", "Co", "Co", "Co", "Co", "Co", "Co", "Co", "Co", "Co", "Co", "Co", "Co", "Co", "Co", "Co", "Co", "Co", "Co", "Co", "Co", "Co", "Co", "Co", "Co", "Co", "Co", "Co", "Co", "Co", "Co", "Co", "Co", "Co", "Co", "Co", "Co", "Co", "Co", "Co", "Co"], "cell": [[7.0276, 0.0, 0.0], [0.0, 7.857096, -0.0], [-1.7569, -0.78571, 17.805987]], "positions": [[1.753147, 3.133728, 14.070207], [3.510207, 4.693011, 14.590036], [1.753363, 6.259583, 15.442981], [1.753302, 3.944539, 16.295298], [3.510115, 5.486709, 17.005949], [5.267083, -0.78548, 17.817278], [1.753352, 1.585137, 0.82262], [3.510165, 3.127307, 1.533271], [3.510104, 0.812263, 2.385587], [1.75326, 2.378835, 3.238532], [3.510319, 3.938118, 3.758361], [1.752694, 5.520577, 12.975297], [1.753119, 3.137698, 11.877654], [3.509909, 4.696283, 11.354159], [3.509965, 2.325697, 10.513047], [1.753144, 3.947771, 9.649158], [1.753283, 1.571649, 8.914284], [3.510322, 3.124075, 8.17941], [1.753502, 4.74615, 7.315522], [1.753558, 2.375563, 6.474409], [3.510348, 3.934149, 5.950914], [3.510773, 1.551269, 4.853271], [3.510047, 7.062276, 14.070207], [5.267107, 0.764463, 14.590036], [3.510263, 2.331036, 15.442981], [3.510202, 0.015991, 16.295298], [5.267015, 1.558161, 17.005949], [-0.003617, 3.143068, 17.817278], [3.510252, 5.513685, 0.82262], [5.267065, 7.055855, 1.533271], [5.267004, 4.740811, 2.385587], [3.51016, 6.307383, 3.238532], [5.267219, 0.00957, 3.758361], [3.509594, 1.59203, 12.975297], [3.510019, 7.066245, 11.877654], [5.266809, 0.767735, 11.354159], [5.266865, 6.254244, 10.513047], [3.510044, 0.019223, 9.649158], [3.510183, 5.500197, 8.914284], [5.267222, 7.052623, 8.17941], [3.510402, 0.817602, 7.315522], [3.510458, 6.304111, 6.474409], [5.267248, 0.005601, 5.950914], [5.267673, 5.479817, 4.853271], [5.266947, 3.133728, 14.070207], [-0.003593, 4.693011, 14.590036], [5.267163, 6.259583, 15.442981], [5.267102, 3.944539, 16.295298], [-0.003685, 5.486709, 17.005949], [1.753283, -0.78548, 17.817278], [5.267152, 1.585137, 0.82262], [-0.003635, 3.127307, 1.533271], [-0.003696, 0.812263, 2.385587], [5.26706, 2.378835, 3.238532], [-0.003481, 3.938118, 3.758361], [5.266494, 5.520577, 12.975297], [5.266919, 3.137698, 11.877654], [-0.003891, 4.696283, 11.354159], [-0.003835, 2.325697, 10.513047], [5.266944, 3.947771, 9.649158], [5.267083, 1.571649, 8.914284], [-0.003478, 3.124075, 8.17941], [5.267302, 4.74615, 7.315522], [5.267358, 2.375563, 6.474409], [-0.003452, 3.934149, 5.950914], [-0.003027, 1.551269, 4.853271], [-0.003753, 7.062276, 14.070207], [1.753307, 0.764463, 14.590036], [-0.003537, 2.331036, 15.442981], [-0.003598, 0.015991, 16.295298], [1.753215, 1.558161, 17.005949], [3.510183, 3.143068, 17.817278], [-0.003548, 5.513685, 0.82262], [1.753265, 7.055855, 1.533271], [1.753204, 4.740811, 2.385587], [-0.00364, 6.307383, 3.238532], [1.753419, 0.00957, 3.758361], [-0.004206, 1.59203, 12.975297], [-0.003781, 7.066245, 11.877654], [1.753009, 0.767735, 11.354159], [1.753065, 6.254244, 10.513047], [-0.003756, 0.019223, 9.649158], [-0.003617, 5.500197, 8.914284], [1.753422, 7.052623, 8.17941], [-0.003398, 0.817602, 7.315522], [-0.003342, 6.304111, 6.474409], [1.753448, 0.005601, 5.950914], [1.753873, 5.479817, 4.853271]]}, "relaxed_by_dft_angstrom": {"symbols": ["Co", "Co", "Co", "Co", "Co", "Co", "Co", "Co", "Co", "Co", "Co", "Co", "Co", "Co", "Co", "Co", "Co", "Co", "Co", "Co", "Co", "Co", "Co", "Co", "Co", "Co", "Co", "Co", "Co", "Co", "Co", "Co", "Co", "Co", "Co", "Co", "Co", "Co", "Co", "Co", "Co", "Co", "Co", "Co", "Co", "Co", "Co", "Co", "Co", "Co", "Co", "Co", "Co", "Co", "Co", "Co", "Co", "Co", "Co", "Co", "Co", "Co", "Co", "Co", "Co", "Co", "Co", "Co", "Co", "Co", "Co", "Co", "Co", "Co", "Co", "Co", "Co", "Co", "Co", "Co", "Co", "Co", "Co", "Co", "Co", "Co", "Co", "Co"], "cell": [[7.0276, 0.0, 0.0], [0.0, 7.857096, 0.0], [-1.7569, -0.78571, 17.805987]], "positions": [[1.753403, 3.126752, 14.063715], [3.510309, 4.68473, 14.605615], [1.753304, 6.254845, 15.459917], [1.75337, 3.94184, 16.287407], [3.510266, 5.491234, 17.007361], [5.267083, -0.78548, 17.817278], [1.753201, 1.580612, 0.821207], [3.510097, 3.130007, 1.541161], [3.510163, 0.817001, 2.368651], [1.753158, 2.387116, 3.222953], [3.510063, 3.945094, 3.764853], [1.753025, 5.52484, 12.976732], [1.752983, 3.131037, 11.879602], [3.509924, 4.687573, 11.351225], [3.509956, 2.321942, 10.498071], [1.753191, 3.946679, 9.653115], [1.753283, 1.571649, 8.914284], [3.510276, 3.125167, 8.175454], [1.753511, 4.749904, 7.330497], [1.753543, 2.384273, 6.477343], [3.510484, 3.940809, 5.948966], [3.510442, 1.547006, 4.851836], [3.510303, 7.0553, 14.063715], [5.267209, 0.756182, 14.605615], [3.510204, 2.326297, 15.459917], [3.51027, 0.013292, 16.287407], [5.267166, 1.562686, 17.007361], [-0.003617, 3.143068, 17.817278], [3.510101, 5.50916, 0.821207], [5.266997, 7.058555, 1.541161], [5.267063, 4.745549, 2.368651], [3.510058, 6.315664, 3.222953], [5.266963, 0.016546, 3.764853], [3.509925, 1.596292, 12.976732], [3.509883, 7.059585, 11.879602], [5.266824, 0.759025, 11.351225], [5.266856, 6.25049, 10.498071], [3.510091, 0.018131, 9.653115], [3.510183, 5.500197, 8.914284], [5.267176, 7.053715, 8.175454], [3.510411, 0.821356, 7.330497], [3.510443, 6.312821, 6.477343], [5.267384, 0.012261, 5.948966], [5.267342, 5.475554, 4.851836], [5.267203, 3.126752, 14.063715], [-0.003491, 4.68473, 14.605615], [5.267104, 6.254845, 15.459917], [5.26717, 3.94184, 16.287407], [-0.003534, 5.491234, 17.007361], [1.753283, -0.78548, 17.817278], [5.267001, 1.580612, 0.821207], [-0.003703, 3.130007, 1.541161], [-0.003637, 0.817001, 2.368651], [5.266958, 2.387116, 3.222953], [-0.003737, 3.945094, 3.764853], [5.266825, 5.52484, 12.976732], [5.266783, 3.131037, 11.879602], [-0.003876, 4.687573, 11.351225], [-0.003844, 2.321942, 10.498071], [5.266991, 3.946679, 9.653115], [5.267083, 1.571649, 8.914284], [-0.003524, 3.125167, 8.175454], [5.267311, 4.749904, 7.330497], [5.267343, 2.384273, 6.477343], [-0.003316, 3.940809, 5.948966], [-0.003358, 1.547006, 4.851836], [-0.003497, 7.0553, 14.063715], [1.753409, 0.756182, 14.605615], [-0.003596, 2.326297, 15.459917], [-0.00353, 0.013292, 16.287407], [1.753366, 1.562686, 17.007361], [3.510183, 3.143068, 17.817278], [-0.003699, 5.50916, 0.821207], [1.753197, 7.058555, 1.541161], [1.753263, 4.745549, 2.368651], [-0.003742, 6.315664, 3.222953], [1.753163, 0.016546, 3.764853], [-0.003875, 1.596292, 12.976732], [-0.003917, 7.059585, 11.879602], [1.753024, 0.759025, 11.351225], [1.753056, 6.25049, 10.498071], [-0.003709, 0.018131, 9.653115], [-0.003617, 5.500197, 8.914284], [1.753376, 7.053715, 8.175454], [-0.003389, 0.821356, 7.330497], [-0.003357, 6.312821, 6.477343], [1.753584, 0.012261, 5.948966], [1.753542, 5.475554, 4.851836]]}}, {"cell": "Σ5(210) tilt boundary with one Br", "site": "in place of one Co, 0.1 Å from site 1, with like sites only 2.18 Å apart, 10 neighbours at 2.26–2.93 Å and the next at 3.38", "energy_from_the_grain_eV": -1.572, "dft_version": "0.2.0", "k_mesh": [5, 4, 2], "energy_eV": -449225.34371452, "stress_GPa": [[-0.0806, 0.0017, 0.0127], [0.0017, 1.189, -0.3867], [0.0127, -0.3867, -1.9305]], "total_site_moment_bohr_magnetons": 169.53, "start_made_by": "relaxation in the learned potential PET-OMat", "start_angstrom": {"symbols": ["Co", "Co", "Co", "Co", "Co", "Co", "Co", "Co", "Co", "Co", "Co", "Co", "Co", "Co", "Co", "Co", "Co", "Co", "Co", "Co", "Co", "Co", "Br", "Co", "Co", "Co", "Co", "Co", "Co", "Co", "Co", "Co", "Co", "Co", "Co", "Co", "Co", "Co", "Co", "Co", "Co", "Co", "Co", "Co", "Co", "Co", "Co", "Co", "Co", "Co", "Co", "Co", "Co", "Co", "Co", "Co", "Co", "Co", "Co", "Co", "Co", "Co", "Co", "Co", "Co", "Co", "Co", "Co", "Co", "Co", "Co", "Co", "Co", "Co", "Co", "Co", "Co", "Co", "Co", "Co", "Co", "Co", "Co", "Co", "Co", "Co", "Co", "Co"], "cell": [[7.0276, 0.0, 0.0], [0.0, 7.857096, 0.0], [-1.7569, -0.78571, 17.805987]], "positions": [[1.709587, 3.152959, 14.063037], [3.51064, 4.612538, 14.584245], [1.685318, 6.242175, 15.549753], [1.764929, 3.939361, 16.316048], [3.509929, 5.489033, 17.036297], [5.272321, -0.77946, 17.859474], [1.752651, 1.590842, 0.854536], [3.510624, 3.13896, 1.568427], [3.510853, 0.834095, 2.395304], [1.752433, 2.403106, 3.249457], [3.506333, 3.964284, 3.770141], [1.586125, 5.416199, 12.896291], [1.710387, 3.112558, 11.854626], [3.509056, 4.65399, 11.395929], [3.509753, 2.321873, 10.470184], [1.76854, 3.933276, 9.628964], [1.761029, 1.560477, 8.892238], [3.510922, 3.115546, 8.151395], [1.756741, 4.749474, 7.316334], [1.751823, 2.384745, 6.468026], [3.509401, 3.941408, 5.943258], [3.506959, 1.553857, 4.858874], [3.511258, 7.038682, 14.09366], [5.330818, 0.839664, 14.67794], [3.510142, 2.355199, 15.473961], [3.509762, 0.052737, 16.400424], [5.268162, 1.575202, 17.047747], [-0.004178, 3.153461, 17.847412], [3.51678, 5.512402, 0.849133], [5.267403, 7.066281, 1.561043], [5.268445, 4.757955, 2.385512], [3.511196, 6.330716, 3.241675], [5.266095, 0.031603, 3.773094], [3.510085, 1.784876, 12.929859], [3.50941, 7.036281, 11.84719], [5.2594, 0.760601, 11.310637], [5.256304, 6.243692, 10.470832], [3.510158, 0.003957, 9.652625], [3.510556, 5.48888, 8.905707], [5.260749, 7.045811, 8.157854], [3.51126, 0.818562, 7.318369], [3.510967, 6.311861, 6.46898], [5.266288, 0.015337, 5.947176], [5.264375, 5.479461, 4.853162], [5.311527, 3.152441, 14.063323], [-0.003434, 4.691194, 14.714156], [5.33386, 6.242484, 15.550191], [5.255294, 3.939642, 16.31577], [-0.003752, 5.499185, 17.048999], [1.747509, -0.780004, 17.859983], [5.267037, 1.589312, 0.854188], [-0.004734, 3.139599, 1.570505], [-0.004681, 0.833518, 2.395765], [5.267343, 2.407736, 3.267946], [-0.000114, 3.963963, 3.776476], [5.435312, 5.41441, 12.896487], [5.309443, 3.112157, 11.854988], [-0.003724, 4.684392, 11.209766], [-0.003956, 2.294568, 10.458356], [5.251769, 3.933003, 9.629483], [5.259243, 1.560647, 8.891728], [-0.004082, 3.119213, 8.165681], [5.264199, 4.748159, 7.316005], [5.268205, 2.385918, 6.460918], [-0.001566, 3.943929, 5.951282], [0.00035, 1.551333, 4.859652], [-0.002662, 7.069904, 14.059326], [1.690284, 0.839145, 14.676735], [-0.003357, 2.327119, 15.502966], [-0.003233, 0.018225, 16.323245], [1.752308, 1.575042, 17.047122], [3.510278, 3.143294, 17.844886], [-0.010919, 5.512901, 0.848645], [1.752386, 7.064758, 1.572847], [1.751527, 4.759721, 2.383161], [-0.005393, 6.330671, 3.24701], [1.753857, 0.03268, 3.775407], [-0.003479, 1.56933, 12.967881], [-0.004432, 7.07883, 11.863067], [1.759777, 0.759878, 11.312476], [1.763317, 6.243456, 10.471134], [-0.003734, -0.001006, 9.626398], [-0.004166, 5.498838, 8.870752], [1.759857, 7.045647, 8.159083], [-0.004288, 0.818611, 7.322559], [-0.004916, 6.318268, 6.451846], [1.755179, 0.013898, 5.950113], [1.756811, 5.484921, 4.853043]]}, "relaxed_by_dft_angstrom": {"symbols": ["Co", "Co", "Co", "Co", "Co", "Co", "Co", "Co", "Co", "Co", "Co", "Co", "Co", "Co", "Co", "Co", "Co", "Co", "Co", "Co", "Co", "Co", "Br", "Co", "Co", "Co", "Co", "Co", "Co", "Co", "Co", "Co", "Co", "Co", "Co", "Co", "Co", "Co", "Co", "Co", "Co", "Co", "Co", "Co", "Co", "Co", "Co", "Co", "Co", "Co", "Co", "Co", "Co", "Co", "Co", "Co", "Co", "Co", "Co", "Co", "Co", "Co", "Co", "Co", "Co", "Co", "Co", "Co", "Co", "Co", "Co", "Co", "Co", "Co", "Co", "Co", "Co", "Co", "Co", "Co", "Co", "Co", "Co", "Co", "Co", "Co", "Co", "Co"], "cell": [[7.0276, 0.0, 0.0], [0.0, 7.857096, 0.0], [-1.7569, -0.78571, 17.805987]], "positions": [[1.724571, 3.157316, 14.062548], [3.510335, 4.678764, 14.538741], [1.71597, 6.281961, 15.527808], [1.775705, 3.977585, 16.311884], [3.510172, 5.509265, 17.054474], [5.273004, -0.755399, 17.868302], [1.753326, 1.61891, 0.865685], [3.509603, 3.164063, 1.579794], [3.511898, 0.85837, 2.405181], [1.751935, 2.425802, 3.268367], [3.505624, 3.982977, 3.773939], [1.53318, 5.36513, 12.884368], [1.690738, 3.076796, 11.852897], [3.509511, 4.594456, 11.389191], [3.510176, 2.282378, 10.476724], [1.772657, 3.89654, 9.619835], [1.760729, 1.530885, 8.885534], [3.510696, 3.090799, 8.15006], [1.75855, 4.729294, 7.307641], [1.750798, 2.369596, 6.467003], [3.508839, 3.923472, 5.94349], [3.50394, 1.552736, 4.864065], [3.510524, 7.19515, 14.041686], [5.331021, 0.85586, 14.73929], [3.510247, 2.392672, 15.50015], [3.510533, 0.0875, 16.419181], [5.27434, 1.606994, 17.065671], [-0.003621, 3.185974, 17.851292], [3.511606, 5.540131, 0.85162], [5.267228, 7.089977, 1.563879], [5.268148, 4.782627, 2.393548], [3.511278, 6.351553, 3.259483], [5.268244, 0.047322, 3.772799], [3.510512, 1.760395, 12.932557], [3.510117, 6.914836, 11.796336], [5.260351, 0.722183, 11.297214], [5.282829, 6.204641, 10.457565], [3.509947, -0.01811, 9.644296], [3.509953, 5.466221, 8.903755], [5.266166, 7.022359, 8.15113], [3.510287, 0.798693, 7.312999], [3.511722, 6.294304, 6.471865], [5.258466, 0.000288, 5.943708], [5.260547, 5.476389, 4.858275], [5.29636, 3.156654, 14.062534], [-0.003305, 4.717376, 14.710326], [5.304947, 6.281726, 15.527113], [5.244835, 3.977684, 16.311093], [-0.003421, 5.52234, 17.040577], [1.747404, -0.755037, 17.86936], [5.266991, 1.620612, 0.871433], [-0.003164, 3.165504, 1.58152], [-0.005392, 0.857607, 2.401889], [5.268182, 2.425131, 3.287871], [0.000574, 3.983057, 3.780224], [5.486971, 5.364207, 12.884754], [5.329185, 3.077107, 11.852863], [-0.00363, 4.635665, 11.182039], [-0.004009, 2.259713, 10.441177], [5.247215, 3.896794, 9.620714], [5.259366, 1.530872, 8.884034], [-0.004437, 3.091018, 8.157027], [5.261689, 4.727812, 7.308474], [5.269373, 2.369715, 6.459577], [-0.002402, 3.930536, 5.950449], [0.002068, 1.545409, 4.864463], [-0.003437, 7.087708, 14.063607], [1.689584, 0.855988, 14.73826], [-0.00316, 2.372059, 15.506026], [-0.00363, 0.036956, 16.342532], [1.746353, 1.606342, 17.065068], [3.510332, 3.172325, 17.85728], [-0.005212, 5.540728, 0.850561], [1.75301, 7.088406, 1.572035], [1.752042, 4.786599, 2.396375], [-0.005099, 6.349502, 3.262736], [1.751914, 0.049308, 3.772343], [-0.00361, 1.545235, 12.981686], [-0.004317, 7.04159, 11.855857], [1.759321, 0.721746, 11.298209], [1.737162, 6.204843, 10.457532], [-0.003857, -0.031907, 9.61672], [-0.003554, 5.461044, 8.854025], [1.753968, 7.022026, 8.151331], [-0.003996, 0.796513, 7.313024], [-0.005055, 6.303722, 6.444207], [1.761678, -0.001952, 5.94583], [1.759603, 5.485509, 4.857594]]}}, {"cell": "Σ5(210) tilt boundary with one Br", "site": "in place of one Co, 0.4 Å from site 3, 12 neighbours at 2.41–2.93 Å and the next at 3.53", "energy_from_the_grain_eV": -1.438, "dft_version": "0.2.0", "k_mesh": [5, 4, 2], "energy_eV": -449225.18159572646, "stress_GPa": [[-0.357, 0.0059, 0.0105], [0.0059, 1.1366, -0.0103], [0.0105, -0.0103, -2.437]], "total_site_moment_bohr_magnetons": 169.34, "start_made_by": "relaxation in the learned potential PET-OMat", "start_angstrom": {"symbols": ["Co", "Co", "Co", "Co", "Co", "Co", "Co", "Co", "Co", "Co", "Co", "Co", "Co", "Co", "Co", "Co", "Co", "Co", "Co", "Co", "Co", "Co", "Co", "Co", "Co", "Co", "Co", "Co", "Co", "Co", "Co", "Co", "Co", "Co", "Co", "Co", "Co", "Co", "Co", "Co", "Co", "Co", "Co", "Co", "Co", "Co", "Co", "Co", "Co", "Co", "Co", "Co", "Co", "Co", "Co", "Co", "Co", "Co", "Co", "Co", "Co", "Co", "Co", "Co", "Co", "Co", "Co", "Co", "Co", "Co", "Co", "Co", "Co", "Co", "Co", "Co", "Co", "Br", "Co", "Co", "Co", "Co", "Co", "Co", "Co", "Co", "Co", "Co"], "cell": [[7.0276, 0.0, 0.0], [0.0, 7.857096, 0.0], [-1.7569, -0.78571, 17.805987]], "positions": [[1.811868, 3.164863, 14.088524], [3.510021, 4.689629, 14.665003], [1.765705, 6.243584, 15.496995], [1.758548, 3.942582, 16.337329], [3.510107, 5.490017, 17.054563], [5.275225, -0.79031, 17.847219], [1.752916, 1.58212, 0.847557], [3.509129, 3.137027, 1.577128], [3.508847, 0.828926, 2.38432], [1.752868, 2.402285, 3.244755], [3.510909, 3.964558, 3.77439], [1.772184, 5.502021, 12.981271], [1.812745, 3.172778, 11.866791], [3.509404, 4.700128, 11.298819], [3.510501, 2.337733, 10.438921], [1.758281, 3.954871, 9.617403], [1.757302, 1.583143, 8.858828], [3.510602, 3.136158, 8.136829], [1.748658, 4.762769, 7.314483], [1.752971, 2.404308, 6.435613], [3.510561, 3.96776, 5.942645], [3.509415, 1.558215, 4.846766], [3.510157, 7.048359, 14.068829], [5.197779, 0.758925, 14.758491], [3.510224, 2.334638, 15.530507], [3.509708, 0.001635, 16.324535], [5.261522, 1.562105, 17.068027], [-0.003684, 3.147036, 17.863017], [3.506872, 5.514358, 0.852998], [5.26682, 7.066263, 1.562603], [5.265808, 4.762382, 2.392562], [3.511278, 6.333849, 3.247399], [5.266266, 0.035117, 3.770277], [3.51036, 1.580254, 12.977782], [3.510492, 7.059858, 11.88366], [5.200883, 0.76979, 11.20121], [5.255052, 6.247013, 10.474136], [3.510025, 0.01608, 9.623648], [3.510482, 5.510196, 8.874905], [5.279229, 7.056316, 8.157328], [3.510434, 0.830914, 7.305986], [3.510307, 6.331581, 6.463637], [5.269764, 0.026373, 5.944782], [5.267731, 5.494999, 4.854194], [5.208387, 3.164928, 14.087934], [-0.003908, 4.645918, 14.629169], [5.254004, 6.244126, 15.496864], [5.261596, 3.942334, 16.337082], [-0.004064, 5.489748, 17.028764], [1.744448, -0.790439, 17.846989], [5.266601, 1.579182, 0.855373], [-0.003267, 3.136294, 1.575398], [-0.002615, 0.828918, 2.384894], [5.266969, 2.403122, 3.248551], [-0.004478, 3.966729, 3.768863], [5.247442, 5.501835, 12.981335], [5.207781, 3.173225, 11.866472], [-0.003906, 4.655457, 11.340448], [-0.004103, 2.377315, 10.37489], [5.262649, 3.95508, 9.617191], [5.263317, 1.583134, 8.858783], [-0.003264, 3.139027, 8.139138], [5.272581, 4.762555, 7.314222], [5.267262, 2.40439, 6.433926], [-0.002623, 3.962293, 5.933734], [-0.001977, 1.556962, 4.847448], [-0.003498, 6.922011, 14.108954], [1.821709, 0.759282, 14.758591], [-0.003977, 2.377565, 15.60454], [-0.00362, 0.016194, 16.298238], [1.75861, 1.562563, 17.06865], [3.509787, 3.146796, 17.86798], [-0.00098, 5.513938, 0.853489], [1.752907, 7.064009, 1.559649], [1.754238, 4.764264, 2.400482], [-0.005388, 6.335341, 3.247864], [1.753799, 0.031812, 3.769654], [-0.006159, 1.337343, 12.997383], [-0.002791, 6.935137, 11.846461], [1.818894, 0.76991, 11.200547], [1.765618, 6.246949, 10.473411], [-0.003471, 0.030412, 9.652963], [-0.003425, 5.506619, 8.906808], [1.741896, 7.0565, 8.157159], [-0.003321, 0.834925, 7.312766], [-0.003703, 6.327017, 6.469228], [1.751939, 0.02613, 5.944659], [1.753678, 5.495382, 4.854591]]}, "relaxed_by_dft_angstrom": {"symbols": ["Co", "Co", "Co", "Co", "Co", "Co", "Co", "Co", "Co", "Co", "Co", "Co", "Co", "Co", "Co", "Co", "Co", "Co", "Co", "Co", "Co", "Co", "Co", "Co", "Co", "Co", "Co", "Co", "Co", "Co", "Co", "Co", "Co", "Co", "Co", "Co", "Co", "Co", "Co", "Co", "Co", "Co", "Co", "Co", "Co", "Co", "Co", "Co", "Co", "Co", "Co", "Co", "Co", "Co", "Co", "Co", "Co", "Co", "Co", "Co", "Co", "Co", "Co", "Co", "Co", "Co", "Co", "Co", "Co", "Co", "Co", "Co", "Co", "Co", "Co", "Co", "Co", "Br", "Co", "Co", "Co", "Co", "Co", "Co", "Co", "Co", "Co", "Co"], "cell": [[7.0276, 0.0, 0.0], [0.0, 7.857096, 0.0], [-1.7569, -0.78571, 17.805987]], "positions": [[1.834158, 3.167009, 14.093355], [3.51055, 4.707842, 14.692996], [1.757937, 6.2417, 15.496995], [1.753781, 3.937769, 16.340741], [3.510056, 5.485813, 17.058073], [5.272133, -0.787761, 17.855226], [1.752852, 1.589281, 0.854264], [3.508268, 3.141353, 1.577612], [3.50798, 0.83326, 2.391559], [1.753377, 2.408555, 3.257649], [3.512373, 3.966138, 3.773674], [1.806489, 5.488583, 12.982067], [1.834342, 3.177729, 11.868677], [3.509987, 4.718213, 11.27003], [3.510321, 2.338366, 10.428212], [1.753333, 3.94736, 9.614363], [1.758811, 1.58566, 8.853308], [3.510595, 3.138479, 8.131939], [1.750453, 4.765698, 7.312474], [1.754241, 2.411111, 6.430276], [3.509208, 3.971668, 5.938715], [3.508933, 1.555952, 4.844286], [3.510184, 7.067079, 14.077544], [5.208831, 0.761288, 14.783176], [3.510191, 2.334342, 15.538998], [3.509617, -0.005808, 16.347081], [5.262285, 1.562456, 17.073258], [-0.003689, 3.148928, 17.871119], [3.5072, 5.517633, 0.856164], [5.267037, 7.069317, 1.564965], [5.266325, 4.768749, 2.399811], [3.512011, 6.336703, 3.254446], [5.264717, 0.036267, 3.769451], [3.509754, 1.583758, 12.980935], [3.510345, 7.082147, 11.878098], [5.209277, 0.773831, 11.167531], [5.259626, 6.243092, 10.47452], [3.510329, 0.009388, 9.600752], [3.510464, 5.503855, 8.870856], [5.273013, 7.057609, 8.151605], [3.510601, 0.836842, 7.293525], [3.509492, 6.33707, 6.448384], [5.27504, 0.03071, 5.943256], [5.268707, 5.49689, 4.855067], [5.186387, 3.167104, 14.093458], [-0.003542, 4.634525, 14.604219], [5.262259, 6.242065, 15.498634], [5.266475, 3.937488, 16.341176], [-0.003739, 5.486966, 17.033814], [1.747763, -0.788231, 17.854116], [5.26702, 1.587487, 0.863406], [-0.001963, 3.141102, 1.577898], [-0.001957, 0.833739, 2.395535], [5.266411, 2.407037, 3.258411], [-0.006436, 3.968616, 3.772013], [5.213749, 5.488537, 12.982744], [5.185881, 3.178244, 11.868365], [-0.00339, 4.642005, 11.368206], [-0.003309, 2.375633, 10.399197], [5.267072, 3.9475, 9.614263], [5.261986, 1.585485, 8.853765], [-0.003799, 3.139153, 8.134747], [5.270433, 4.765264, 7.311262], [5.26655, 2.410731, 6.428127], [-0.002329, 3.967993, 5.935467], [-0.002569, 1.559554, 4.843232], [-0.003972, 6.924079, 14.121387], [1.811353, 0.761295, 14.781909], [-0.003554, 2.37269, 15.574179], [-0.003544, 0.011753, 16.32407], [1.75782, 1.562785, 17.072805], [3.510034, 3.149157, 17.872591], [-0.001077, 5.517156, 0.856801], [1.752807, 7.065714, 1.560529], [1.753574, 4.76742, 2.405731], [-0.006182, 6.339213, 3.254829], [1.755074, 0.031798, 3.76771], [-0.006754, 1.19439, 12.978908], [-0.003194, 6.93427, 11.823799], [1.811439, 0.773777, 11.167594], [1.761235, 6.243255, 10.473874], [-0.003362, 0.028713, 9.62111], [-0.003454, 5.503742, 8.901214], [1.74785, 7.058231, 8.15103], [-0.003647, 0.843744, 7.306336], [-0.002344, 6.331908, 6.468456], [1.745654, 0.032773, 5.942132], [1.751603, 5.49765, 4.85212]]}}, {"cell": "Σ5(210) tilt boundary with one Br", "site": "in place of one Co, 0.8 Å from site 2, 6 neighbours at 2.40–2.54 Å and the next at 2.95", "energy_from_the_grain_eV": -1.308, "dft_version": "0.2.0", "k_mesh": [5, 4, 2], "energy_eV": -449225.06499086024, "stress_GPa": [[-0.4416, 0.0048, 0.0054], [0.0048, 1.2491, -0.0494], [0.0054, -0.0494, -2.2004]], "total_site_moment_bohr_magnetons": 169.44, "start_made_by": "relaxation in the learned potential PET-OMat", "start_angstrom": {"symbols": ["Co", "Co", "Co", "Co", "Co", "Co", "Co", "Co", "Co", "Co", "Co", "Co", "Co", "Co", "Co", "Co", "Co", "Co", "Co", "Co", "Co", "Co", "Co", "Co", "Co", "Co", "Co", "Co", "Co", "Co", "Co", "Co", "Co", "Co", "Co", "Co", "Co", "Co", "Co", "Co", "Co", "Co", "Co", "Co", "Co", "Co", "Co", "Co", "Co", "Co", "Co", "Co", "Co", "Co", "Co", "Co", "Co", "Br", "Co", "Co", "Co", "Co", "Co", "Co", "Co", "Co", "Co", "Co", "Co", "Co", "Co", "Co", "Co", "Co", "Co", "Co", "Co", "Co", "Co", "Co", "Co", "Co", "Co", "Co", "Co", "Co", "Co", "Co"], "cell": [[7.0276, 0.0, 0.0], [0.0, 7.857096, 0.0], [-1.7569, -0.78571, 17.805987]], "positions": [[1.76432, 3.130948, 14.084897], [3.509548, 4.687095, 14.714814], [1.761225, 6.271089, 15.523192], [1.751038, 3.938338, 16.322874], [3.508957, 5.496969, 17.056747], [5.267543, -0.776182, 17.851277], [1.752506, 1.588633, 0.839485], [3.509407, 3.135639, 1.547672], [3.509439, 0.832163, 2.382795], [1.75353, 2.402488, 3.235295], [3.509479, 3.963713, 3.750581], [1.894537, 5.556254, 13.087293], [1.807439, 3.075057, 11.870174], [3.51072, 4.693797, 11.270951], [3.510481, 2.306996, 10.450667], [1.798363, 3.913431, 9.591782], [1.754997, 1.551667, 8.883148], [3.510927, 3.109781, 8.144677], [1.768173, 4.743731, 7.286174], [1.748399, 2.37776, 6.457985], [3.511165, 3.922599, 5.920087], [3.510082, 1.549124, 4.847293], [3.510076, 7.092859, 14.104695], [5.283043, 0.757155, 14.62344], [3.509497, 2.317431, 15.476778], [3.509572, 0.020801, 16.325613], [5.269489, 1.564065, 17.023972], [-0.004767, 3.143746, 17.835482], [3.508998, 5.516275, 0.845188], [5.265261, 7.069628, 1.563796], [5.269732, 4.757879, 2.372717], [3.509698, 6.331624, 3.24587], [5.26876, 0.034317, 3.764295], [3.511073, 1.592957, 12.96446], [3.511815, 7.05632, 11.895559], [5.230827, 0.757396, 11.320661], [5.230767, 6.29073, 10.43852], [3.510257, -0.013657, 9.635562], [3.511141, 5.496335, 8.863441], [5.260089, 7.041508, 8.138382], [3.510774, 0.810562, 7.309249], [3.510403, 6.312355, 6.417485], [5.273133, 0.015585, 5.93416], [5.275135, 5.476113, 4.83634], [5.25463, 3.131045, 14.083781], [-0.003923, 4.701706, 14.731416], [5.257694, 6.270423, 15.52407], [5.268141, 3.937866, 16.321], [-0.003732, 5.499357, 17.049373], [1.751286, -0.775919, 17.850974], [5.266226, 1.59031, 0.843123], [-0.004376, 3.13828, 1.551896], [-0.004046, 0.83361, 2.381593], [5.265545, 2.403061, 3.237424], [-0.003892, 3.956723, 3.765629], [5.12513, 5.555655, 13.087621], [5.214464, 3.075865, 11.869219], [-0.002158, 4.760177, 11.697549], [-0.003001, 2.214831, 10.469822], [5.223138, 3.913712, 9.591793], [5.266728, 1.551868, 8.882887], [-0.00282, 3.120161, 8.181235], [5.253879, 4.743824, 7.285921], [5.272582, 2.377675, 6.457022], [-0.002428, 3.930562, 5.944698], [-0.002677, 1.55493, 4.847235], [-0.005098, 7.026125, 14.102612], [1.735859, 0.756711, 14.621078], [-0.004549, 2.331711, 15.471181], [-0.004437, 0.019373, 16.308914], [1.749391, 1.563372, 17.021826], [3.509788, 3.141578, 17.834765], [-0.003968, 5.51707, 0.840941], [1.753699, 7.068279, 1.563985], [1.749617, 4.757876, 2.373595], [-0.00444, 6.329008, 3.231817], [1.750591, 0.033937, 3.763927], [-0.004599, 1.588358, 12.984272], [-0.003465, 7.234761, 11.911367], [1.789732, 0.756439, 11.323252], [1.790498, 6.291561, 10.438628], [-0.002651, -0.010877, 9.611901], [-0.003017, 5.502756, 8.785455], [1.761513, 7.041127, 8.137822], [-0.00284, 0.814951, 7.315616], [-0.00288, 6.310359, 6.454142], [1.749484, 0.015713, 5.933818], [1.746178, 5.476475, 4.836491]]}, "relaxed_by_dft_angstrom": {"symbols": ["Co", "Co", "Co", "Co", "Co", "Co", "Co", "Co", "Co", "Co", "Co", "Co", "Co", "Co", "Co", "Co", "Co", "Co", "Co", "Co", "Co", "Co", "Co", "Co", "Co", "Co", "Co", "Co", "Co", "Co", "Co", "Co", "Co", "Co", "Co", "Co", "Co", "Co", "Co", "Co", "Co", "Co", "Co", "Co", "Co", "Co", "Co", "Co", "Co", "Co", "Co", "Co", "Co", "Co", "Co", "Co", "Co", "Br", "Co", "Co", "Co", "Co", "Co", "Co", "Co", "Co", "Co", "Co", "Co", "Co", "Co", "Co", "Co", "Co", "Co", "Co", "Co", "Co", "Co", "Co", "Co", "Co", "Co", "Co", "Co", "Co", "Co", "Co"], "cell": [[7.0276, 0.0, 0.0], [0.0, 7.857096, 0.0], [-1.7569, -0.78571, 17.805987]], "positions": [[1.805333, 3.11218, 14.081367], [3.510455, 4.676381, 14.796652], [1.746652, 6.274275, 15.495032], [1.735009, 3.939831, 16.323667], [3.51025, 5.502722, 17.064561], [5.26919, -0.772241, 17.850786], [1.75262, 1.593315, 0.840672], [3.509625, 3.144171, 1.547903], [3.508585, 0.84112, 2.381643], [1.756084, 2.410836, 3.244945], [3.511443, 3.968111, 3.751241], [2.096913, 5.49703, 13.05925], [1.82449, 3.0729, 11.835964], [3.509393, 4.694608, 11.194379], [3.509963, 2.280317, 10.443667], [1.770667, 3.920395, 9.581866], [1.755033, 1.546491, 8.873092], [3.510104, 3.113277, 8.139284], [1.759005, 4.754397, 7.272226], [1.751582, 2.38433, 6.457891], [3.510382, 3.937722, 5.921567], [3.511319, 1.551847, 4.842673], [3.510529, 7.128995, 14.12575], [5.29043, 0.769378, 14.633868], [3.51022, 2.305564, 15.485488], [3.510565, 0.019658, 16.342806], [5.274199, 1.565891, 17.029735], [-0.003655, 3.147449, 17.84228], [3.508366, 5.524763, 0.844464], [5.26707, 7.078228, 1.562435], [5.268315, 4.768902, 2.376718], [3.510066, 6.339974, 3.245923], [5.26585, 0.042155, 3.760406], [3.509433, 1.565144, 12.977143], [3.509267, 7.100304, 11.877601], [5.271037, 0.755144, 11.325823], [5.227376, 6.274015, 10.417945], [3.509953, -0.013293, 9.614539], [3.509974, 5.488884, 8.820474], [5.260325, 7.045489, 8.124072], [3.509938, 0.813376, 7.300674], [3.509871, 6.327344, 6.404786], [5.280389, 0.022219, 5.927638], [5.275139, 5.479816, 4.832321], [5.215364, 3.111943, 14.081838], [-0.003134, 4.680239, 14.708044], [5.274324, 6.274344, 15.495469], [5.28557, 3.939643, 16.324], [-0.003234, 5.502901, 17.046907], [1.751574, -0.772765, 17.849746], [5.267966, 1.597788, 0.84658], [-0.003119, 3.144053, 1.549517], [-0.002059, 0.842579, 2.387174], [5.264089, 2.412069, 3.239909], [-0.005065, 3.96485, 3.755537], [4.922974, 5.49727, 13.058268], [5.194951, 3.072517, 11.836313], [-0.004971, 4.710653, 12.165028], [-0.003904, 2.259124, 10.448335], [5.249187, 3.920597, 9.582432], [5.264961, 1.546187, 8.873427], [-0.003848, 3.126201, 8.16252], [5.261335, 4.754349, 7.273016], [5.268834, 2.384682, 6.459538], [-0.003861, 3.937328, 5.933587], [-0.005062, 1.570505, 4.841775], [-0.003106, 7.074752, 14.080157], [1.730291, 0.769457, 14.634204], [-0.003374, 2.333808, 15.459272], [-0.00352, 0.020677, 16.317192], [1.746505, 1.565587, 17.029414], [3.510281, 3.148671, 17.838758], [-0.001737, 5.525397, 0.842949], [1.753453, 7.071621, 1.559235], [1.751988, 4.766155, 2.379316], [-0.003768, 6.341472, 3.241274], [1.754357, 0.040603, 3.759495], [-0.003286, 1.545623, 12.981413], [-0.003065, 7.091586, 11.846289], [1.748951, 0.755835, 11.324247], [1.792422, 6.27389, 10.417206], [-0.004001, -0.011034, 9.611392], [-0.003525, 5.496783, 8.834996], [1.759683, 7.045965, 8.123844], [-0.003553, 0.823512, 7.310437], [-0.003502, 6.313703, 6.437141], [1.739815, 0.02245, 5.926553], [1.744907, 5.478478, 4.831256]]}}, {"cell": "clean Σ5(310) tilt boundary", "dft_version": "0.2.0", "k_mesh": [5, 4, 2], "energy_eV": -492618.604804432, "stress_GPa": [[0.0488, 0.0481, -0.0132], [0.0481, 1.1617, 0.0395], [-0.0132, 0.0395, 0.5342]], "total_site_moment_bohr_magnetons": 187.54, "start_made_by": "relaxation in the learned potential PET-OMat", "start_angstrom": {"symbols": ["Co", "Co", "Co", "Co", "Co", "Co", "Co", "Co", "Co", "Co", "Co", "Co", "Co", "Co", "Co", "Co", "Co", "Co", "Co", "Co", "Co", "Co", "Co", "Co", "Co", "Co", "Co", "Co", "Co", "Co", "Co", "Co", "Co", "Co", "Co", "Co", "Co", "Co", "Co", "Co", "Co", "Co", "Co", "Co", "Co", "Co", "Co", "Co", "Co", "Co", "Co", "Co", "Co", "Co", "Co", "Co", "Co", "Co", "Co", "Co", "Co", "Co", "Co", "Co", "Co", "Co", "Co", "Co", "Co", "Co", "Co", "Co", "Co", "Co", "Co", "Co", "Co", "Co", "Co", "Co", "Co", "Co", "Co", "Co", "Co", "Co", "Co", "Co", "Co", "Co", "Co", "Co", "Co", "Co", "Co", "Co"], "cell": [[3.5138, 5.555806, 0.0], [-7.0276, 5.555806, 0.0], [0.0, 1.111161, 18.178242]], "positions": [[-2.636704, 10.810594, 14.196378], [-0.879789, 6.961, 14.578898], [-2.636742, 8.63243, 15.111154], [-4.393464, 4.709042, 15.663759], [-6.150515, 6.427801, 16.287619], [-0.879741, 8.071929, 16.793511], [-2.636578, 9.732866, 17.362056], [-4.393451, 5.840292, 17.896879], [-2.637217, 6.413641, 0.308053], [-0.88029, 8.076872, 0.842876], [-2.637127, 9.737809, 1.411421], [-0.880153, 5.826131, 1.917313], [-2.637203, 7.544891, 2.541173], [-0.880126, 9.177308, 3.093778], [-6.150879, 5.292933, 3.626034], [-0.880163, 6.999144, 4.008554], [-2.636998, 7.456499, 13.091003], [-0.879883, 9.191153, 13.092301], [-2.636728, 10.813626, 11.986656], [-0.880039, 6.962441, 11.600728], [-2.63668, 8.631593, 11.071899], [-4.393859, 4.705992, 10.527777], [-2.637061, 6.431985, 9.886999], [-0.880114, 8.075699, 9.394376], [-2.636754, 9.734039, 8.810556], [-4.393606, 5.821948, 8.317933], [-2.636809, 7.547941, 7.677155], [-0.880188, 9.178145, 7.133033], [-6.150629, 5.291491, 6.604204], [-0.88014, 6.996112, 6.218275], [-2.636985, 8.618585, 5.112631], [-4.39367, 4.797433, 5.113929], [0.877096, 5.254789, 14.196378], [-4.393589, 6.961, 14.578898], [0.877058, 3.076624, 15.111154], [-4.393464, 10.264847, 15.663759], [0.877085, 6.427801, 16.287619], [-4.393541, 8.071929, 16.793511], [0.877222, 4.177061, 17.362056], [2.634149, 5.840292, 17.896879], [-6.151017, 6.413641, 0.308053], [-4.39409, 8.076872, 0.842876], [0.876673, 4.182003, 1.411421], [-4.393953, 5.826131, 1.917313], [0.876597, 1.989085, 2.541173], [-4.393926, 9.177308, 3.093778], [0.876721, 5.292933, 3.626034], [-4.393963, 6.999144, 4.008554], [-6.150798, 7.456499, 13.091003], [-4.393683, 9.191153, 13.092301], [0.877072, 5.257821, 11.986656], [-4.393839, 6.962441, 11.600728], [0.87712, 3.075787, 11.071899], [-4.393859, 10.261798, 10.527777], [-6.150861, 6.431985, 9.886999], [-4.393914, 8.075699, 9.394376], [0.877046, 4.178233, 8.810556], [2.633994, 5.821948, 8.317933], [0.876991, 1.992135, 7.677155], [-4.393988, 9.178145, 7.133033], [0.876971, 5.291491, 6.604204], [-4.39394, 6.996112, 6.218275], [0.876815, 3.062779, 5.112631], [2.63393, 4.797433, 5.113929], [-2.636704, 5.254789, 14.196378], [2.634011, 6.961, 14.578898], [-2.636742, 3.076624, 15.111154], [-0.879664, 4.709042, 15.663759], [-2.636715, 6.427801, 16.287619], [-0.879741, 2.516124, 16.793511], [-2.636578, 4.177061, 17.362056], [-0.879651, 5.840292, 17.896879], [0.876583, 6.413641, 0.308053], [-0.88029, 2.521066, 0.842876], [-2.637127, 4.182003, 1.411421], [2.633647, 5.826131, 1.917313], [0.876597, 7.544891, 2.541173], [-0.880126, 3.621503, 3.093778], [-2.637079, 5.292933, 3.626034], [-0.880163, 1.443338, 4.008554], [0.876802, 7.456499, 13.091003], [-0.879883, 3.635347, 13.092301], [-2.636728, 5.257821, 11.986656], [2.633761, 6.962441, 11.600728], [-2.63668, 3.075787, 11.071899], [-0.880059, 4.705992, 10.527777], [0.876739, 6.431985, 9.886999], [-0.880114, 2.519893, 9.394376], [-2.636754, 4.178233, 8.810556], [-0.879806, 5.821948, 8.317933], [0.876991, 7.547941, 7.677155], [-0.880188, 3.62234, 7.133033], [-2.636829, 5.291491, 6.604204], [-0.88014, 1.440306, 6.218275], [-2.636985, 3.062779, 5.112631], [-0.87987, 4.797433, 5.113929]]}, "relaxed_by_dft_angstrom": {"symbols": ["Co", "Co", "Co", "Co", "Co", "Co", "Co", "Co", "Co", "Co", "Co", "Co", "Co", "Co", "Co", "Co", "Co", "Co", "Co", "Co", "Co", "Co", "Co", "Co", "Co", "Co", "Co", "Co", "Co", "Co", "Co", "Co", "Co", "Co", "Co", "Co", "Co", "Co", "Co", "Co", "Co", "Co", "Co", "Co", "Co", "Co", "Co", "Co", "Co", "Co", "Co", "Co", "Co", "Co", "Co", "Co", "Co", "Co", "Co", "Co", "Co", "Co", "Co", "Co", "Co", "Co", "Co", "Co", "Co", "Co", "Co", "Co", "Co", "Co", "Co", "Co", "Co", "Co", "Co", "Co", "Co", "Co", "Co", "Co", "Co", "Co", "Co", "Co", "Co", "Co", "Co", "Co", "Co", "Co", "Co", "Co"], "cell": [[3.5138, 5.555806, 0.0], [-7.0276, 5.555806, 0.0], [0.0, 1.111161, 18.178242]], "positions": [[-2.636446, 10.809522, 14.195969], [-0.879503, 6.940236, 14.581838], [-2.636291, 8.62345, 15.123669], [-4.393398, 4.700156, 15.673595], [-6.150312, 6.422511, 16.290955], [-0.879608, 8.066246, 16.784538], [-2.636683, 9.733011, 17.356532], [-4.393758, 5.841734, 17.901857], [-2.63691, 6.412199, 0.303075], [-0.880185, 8.076727, 0.8484], [-2.63726, 9.743492, 1.420394], [-0.880355, 5.831422, 1.913977], [-2.63727, 7.553777, 2.531337], [-0.880577, 9.186288, 3.081263], [-6.151165, 5.313697, 3.623094], [-0.880422, 7.000217, 4.008963], [-2.636435, 7.434305, 13.09108], [-0.879287, 9.23445, 13.08801], [-2.636367, 10.818494, 11.985196], [-0.879501, 6.948737, 11.59576], [-2.636293, 8.628003, 11.05985], [-4.393476, 4.69969, 10.51775], [-2.636699, 6.430099, 9.886192], [-0.87992, 8.073597, 9.393431], [-2.636948, 9.736141, 8.811501], [-4.393969, 5.823833, 8.31874], [-2.637192, 7.554242, 7.687182], [-0.880575, 9.181736, 7.145081], [-6.151167, 5.305195, 6.609172], [-0.8805, 6.991244, 6.219736], [-2.637581, 8.575288, 5.116922], [-4.394232, 4.819628, 5.113852], [0.877354, 5.253716, 14.195969], [-4.393303, 6.940236, 14.581838], [0.877509, 3.067644, 15.123669], [-4.393398, 10.255962, 15.673595], [0.877288, 6.422511, 16.290955], [-4.393408, 8.066246, 16.784538], [0.877117, 4.177205, 17.356532], [2.633842, 5.841734, 17.901857], [-6.15071, 6.412199, 0.303075], [-4.393985, 8.076727, 0.8484], [0.87654, 4.187686, 1.420394], [-4.394155, 5.831422, 1.913977], [0.87653, 1.997971, 2.531337], [-4.394377, 9.186288, 3.081263], [0.876435, 5.313697, 3.623094], [-4.394222, 7.000217, 4.008963], [-6.150235, 7.434305, 13.09108], [-4.393087, 9.23445, 13.08801], [0.877433, 5.262688, 11.985196], [-4.393301, 6.948737, 11.59576], [0.877507, 3.072197, 11.05985], [-4.393476, 10.255496, 10.51775], [-6.150499, 6.430099, 9.886192], [-4.39372, 8.073597, 9.393431], [0.876852, 4.180335, 8.811501], [2.633631, 5.823833, 8.31874], [0.876608, 1.998436, 7.687182], [-4.394375, 9.181736, 7.145081], [0.876433, 5.305195, 6.609172], [-4.3943, 6.991244, 6.219736], [0.876219, 3.019482, 5.116922], [2.633368, 4.819628, 5.113852], [-2.636446, 5.253716, 14.195969], [2.634297, 6.940236, 14.581838], [-2.636291, 3.067644, 15.123669], [-0.879598, 4.700156, 15.673595], [-2.636512, 6.422511, 16.290955], [-0.879608, 2.51044, 16.784538], [-2.636683, 4.177205, 17.356532], [-0.879958, 5.841734, 17.901857], [0.87689, 6.412199, 0.303075], [-0.880185, 2.520921, 0.8484], [-2.63726, 4.187686, 1.420394], [2.633445, 5.831422, 1.913977], [0.87653, 7.553777, 2.531337], [-0.880577, 3.630482, 3.081263], [-2.637365, 5.313697, 3.623094], [-0.880422, 1.444411, 4.008963], [0.877365, 7.434305, 13.09108], [-0.879287, 3.678644, 13.08801], [-2.636367, 5.262688, 11.985196], [2.634299, 6.948737, 11.59576], [-2.636293, 3.072197, 11.05985], [-0.879676, 4.69969, 10.51775], [0.877101, 6.430099, 9.886192], [-0.87992, 2.517791, 9.393431], [-2.636948, 4.180335, 8.811501], [-0.880169, 5.823833, 8.31874], [0.876608, 7.554242, 7.687182], [-0.880575, 3.62593, 7.145081], [-2.637367, 5.305195, 6.609172], [-0.8805, 1.435438, 6.219736], [-2.637581, 3.019482, 5.116922], [-0.880432, 4.819628, 5.113852]]}}, {"cell": "Σ5(310) tilt boundary with one Br", "site": "in place of one Co, 0.1 Å from site 3, with like sites only 2.21 Å apart, 10 neighbours at 2.27–2.80 Å and the next at 3.40", "energy_from_the_grain_eV": -1.552, "dft_version": "0.2.0", "k_mesh": [5, 4, 2], "energy_eV": -490277.4952536535, "stress_GPa": [[-1.5228, 0.0544, -0.0373], [0.0544, -0.5451, -0.4045], [-0.0373, -0.4045, -1.5905]], "total_site_moment_bohr_magnetons": 185.14, "start_made_by": "relaxation in the learned potential PET-OMat", "start_angstrom": {"symbols": ["Co", "Co", "Co", "Co", "Co", "Co", "Co", "Co", "Co", "Co", "Co", "Co", "Co", "Co", "Co", "Co", "Co", "Co", "Co", "Co", "Co", "Co", "Co", "Co", "Co", "Co", "Co", "Co", "Co", "Co", "Co", "Co", "Co", "Co", "Co", "Co", "Co", "Co", "Co", "Co", "Co", "Co", "Co", "Co", "Co", "Co", "Co", "Co", "Co", "Co", "Co", "Co", "Co", "Co", "Co", "Co", "Co", "Co", "Co", "Co", "Co", "Co", "Co", "Co", "Br", "Co", "Co", "Co", "Co", "Co", "Co", "Co", "Co", "Co", "Co", "Co", "Co", "Co", "Co", "Co", "Co", "Co", "Co", "Co", "Co", "Co", "Co", "Co", "Co", "Co", "Co", "Co", "Co", "Co", "Co", "Co"], "cell": [[3.5138, 5.555806, 0.0], [-7.0276, 5.555806, 0.0], [0.0, 1.111161, 18.178242]], "positions": [[-2.625722, 10.809707, 14.199755], [-0.834411, 7.023959, 14.615091], [-2.629374, 8.631735, 15.134928], [-4.443308, 4.715804, 15.788883], [-6.166214, 6.425937, 16.320373], [-0.870882, 8.075196, 16.824496], [-2.636666, 9.738201, 17.372974], [-4.404887, 5.856781, 17.939611], [-2.639633, 6.421182, 0.330597], [-0.881953, 8.087901, 0.874532], [-2.638948, 9.750468, 1.444445], [-0.877385, 5.848355, 1.939336], [-2.636065, 7.572048, 2.561298], [-0.877063, 9.199418, 3.095903], [-6.15196, 5.326651, 3.637564], [-0.872821, 7.015836, 4.018528], [-2.683943, 7.452576, 13.067865], [-0.979539, 9.13067, 12.958464], [-2.619101, 10.810834, 11.975252], [-0.884586, 6.947933, 11.562459], [-2.641436, 8.621609, 11.032532], [-4.396204, 4.69259, 10.48298], [-2.632708, 6.424601, 9.857088], [-0.880878, 8.07097, 9.374471], [-2.640037, 9.735294, 8.793903], [-4.395201, 5.824054, 8.301735], [-2.635104, 7.563053, 7.665683], [-0.876602, 9.18717, 7.137664], [-6.15257, 5.310283, 6.60266], [-0.873395, 6.998709, 6.220157], [-2.636737, 8.583158, 5.11946], [-4.393961, 4.830894, 5.117951], [0.874553, 5.267557, 14.198096], [-4.450817, 7.034991, 14.663233], [0.859979, 3.074729, 15.116864], [-4.393843, 10.257508, 15.679927], [0.896541, 6.422846, 16.317428], [-4.407333, 8.089337, 16.827916], [0.873487, 4.180424, 17.374919], [2.634668, 5.837766, 17.93135], [-6.153605, 6.420012, 0.334548], [-4.394106, 8.083452, 0.887519], [0.880117, 4.197323, 1.442987], [-4.394724, 5.843322, 1.941369], [0.874837, 2.011544, 2.55031], [-4.395733, 9.198179, 3.098394], [0.876439, 5.328923, 3.63633], [-4.397184, 7.013888, 4.018835], [-6.105981, 7.397224, 13.069853], [-4.401964, 9.256706, 13.08292], [0.866313, 5.268112, 11.980857], [-4.396258, 6.956035, 11.521057], [0.877079, 3.070945, 11.034467], [-4.394518, 10.248208, 10.509137], [-6.156339, 6.421777, 9.86562], [-4.393466, 8.076081, 9.358817], [0.878199, 4.179901, 8.800068], [2.631684, 5.820055, 8.309078], [0.874051, 2.001517, 7.67818], [-4.39686, 9.186664, 7.129965], [0.876579, 5.311346, 6.603805], [-4.396611, 6.997251, 6.220571], [0.877078, 3.028704, 5.120937], [2.632626, 4.83371, 5.115985], [-2.637351, 5.18006, 14.184988], [2.650122, 6.930082, 14.575102], [-2.615846, 2.978178, 15.21769], [-0.825166, 4.729945, 15.791317], [-2.637481, 6.474423, 16.392816], [-0.868983, 2.514195, 16.810776], [-2.631228, 4.193155, 17.405853], [-0.867203, 5.857195, 17.944144], [0.886257, 6.422452, 0.328231], [-0.875632, 2.531419, 0.871489], [-2.6356, 4.202857, 1.44621], [2.634173, 5.840313, 1.934532], [0.879571, 7.569197, 2.54358], [-0.879377, 3.644685, 3.094375], [-2.635208, 5.331816, 3.640971], [-0.881846, 1.459608, 4.017479], [0.883276, 7.440102, 13.077841], [-0.762775, 3.56671, 12.973309], [-2.643692, 5.272488, 11.907158], [2.642751, 6.92642, 11.577619], [-2.628611, 3.056339, 11.040678], [-0.876196, 4.696687, 10.491807], [0.880521, 6.425088, 9.875221], [-0.877413, 2.513536, 9.382148], [-2.633824, 4.178582, 8.798479], [-0.87577, 5.82449, 8.302896], [0.879448, 7.557513, 7.683044], [-0.879338, 3.629841, 7.139726], [-2.635635, 5.313207, 6.604579], [-0.881486, 1.441186, 6.221162], [-2.636115, 3.030947, 5.121822], [-0.878969, 4.83047, 5.118478]]}, "relaxed_by_dft_angstrom": {"symbols": ["Co", "Co", "Co", "Co", "Co", "Co", "Co", "Co", "Co", "Co", "Co", "Co", "Co", "Co", "Co", "Co", "Co", "Co", "Co", "Co", "Co", "Co", "Co", "Co", "Co", "Co", "Co", "Co", "Co", "Co", "Co", "Co", "Co", "Co", "Co", "Co", "Co", "Co", "Co", "Co", "Co", "Co", "Co", "Co", "Co", "Co", "Co", "Co", "Co", "Co", "Co", "Co", "Co", "Co", "Co", "Co", "Co", "Co", "Co", "Co", "Co", "Co", "Co", "Co", "Br", "Co", "Co", "Co", "Co", "Co", "Co", "Co", "Co", "Co", "Co", "Co", "Co", "Co", "Co", "Co", "Co", "Co", "Co", "Co", "Co", "Co", "Co", "Co", "Co", "Co", "Co", "Co", "Co", "Co", "Co", "Co"], "cell": [[3.5138, 5.555806, 0.0], [-7.0276, 5.555806, 0.0], [0.0, 1.111161, 18.178242]], "positions": [[-2.620845, 10.810113, 14.213314], [-0.842513, 7.081756, 14.645882], [-2.624289, 8.659134, 15.130927], [-4.414304, 4.745174, 15.785493], [-6.168959, 6.438067, 16.321843], [-0.863129, 8.097112, 16.850903], [-2.640885, 9.744682, 17.379033], [-4.404511, 5.865328, 17.938126], [-2.640999, 6.434076, 0.338719], [-0.883003, 8.100351, 0.884143], [-2.638249, 9.757706, 1.450978], [-0.87578, 5.857207, 1.943878], [-2.637933, 7.577839, 2.56446], [-0.87889, 9.206866, 3.104052], [-6.150978, 5.331187, 3.64198], [-0.873291, 7.024007, 4.022342], [-2.706045, 7.428486, 13.081098], [-1.014945, 9.079527, 12.900897], [-2.650816, 10.788182, 11.97285], [-0.88666, 6.942467, 11.569089], [-2.678775, 8.58599, 11.023783], [-4.433847, 4.660031, 10.484714], [-2.635394, 6.413815, 9.852201], [-0.890571, 8.05327, 9.366236], [-2.646808, 9.718525, 8.78107], [-4.398426, 5.807553, 8.30012], [-2.637505, 7.550685, 7.662215], [-0.875886, 9.181284, 7.136486], [-6.15332, 5.299512, 6.600436], [-0.872811, 6.997354, 6.222998], [-2.63683, 8.582183, 5.118282], [-4.391615, 4.832209, 5.121028], [0.866596, 5.296396, 14.209976], [-4.439013, 7.076784, 14.707496], [0.841853, 3.100008, 15.108941], [-4.39858, 10.264292, 15.679763], [0.899906, 6.426183, 16.327809], [-4.418572, 8.110782, 16.84735], [0.87414, 4.193257, 17.383144], [2.638336, 5.850662, 17.933256], [-6.152308, 6.430383, 0.341177], [-4.396128, 8.097299, 0.893908], [0.880821, 4.206114, 1.448858], [-4.395918, 5.850662, 1.944759], [0.877457, 2.019182, 2.559542], [-4.395541, 9.203667, 3.106467], [0.876745, 5.335832, 3.63968], [-4.396594, 7.018046, 4.023645], [-6.081376, 7.364549, 13.072809], [-4.416538, 9.251259, 13.086917], [0.894201, 5.278482, 11.985004], [-4.405335, 6.921114, 11.51473], [0.904873, 3.054615, 11.02281], [-4.397453, 10.249487, 10.478136], [-6.158565, 6.402786, 9.856559], [-4.400139, 8.057301, 9.345945], [0.880842, 4.167416, 8.78139], [2.632106, 5.812219, 8.294298], [0.872614, 1.988462, 7.667518], [-4.399513, 9.178379, 7.116885], [0.875642, 5.306471, 6.601002], [-4.396786, 6.990924, 6.222897], [0.874913, 3.030467, 5.120938], [2.631255, 4.84091, 5.115315], [-2.651416, 5.141884, 14.129956], [2.648116, 6.944512, 14.573473], [-2.597566, 2.983672, 15.262511], [-0.853945, 4.777945, 15.782717], [-2.632408, 6.491018, 16.381628], [-0.860891, 2.532523, 16.825895], [-2.626302, 4.210957, 17.433672], [-0.867736, 5.86973, 17.948564], [0.890019, 6.432176, 0.334588], [-0.869092, 2.54259, 0.881365], [-2.634861, 4.21406, 1.45287], [2.636426, 5.845649, 1.940087], [0.880253, 7.580226, 2.552159], [-0.876911, 3.652209, 3.101647], [-2.634608, 5.338731, 3.645123], [-0.882156, 1.467027, 4.016885], [0.884245, 7.466208, 13.075004], [-0.69432, 3.527915, 12.943697], [-2.645028, 5.19563, 11.856871], [2.65275, 6.932152, 11.578847], [-2.626678, 3.01944, 11.019496], [-0.838912, 4.682887, 10.497379], [0.883633, 6.409987, 9.866261], [-0.864138, 2.502989, 9.372458], [-2.632692, 4.169904, 8.798855], [-0.874556, 5.81171, 8.300632], [0.879771, 7.551188, 7.682838], [-0.881222, 3.62717, 7.135546], [-2.633792, 5.30312, 6.609098], [-0.886031, 1.443952, 6.217172], [-2.634963, 3.032861, 5.121998], [-0.879148, 4.834707, 5.11771]]}}, {"cell": "Σ5(310) tilt boundary with one Br", "site": "in place of one Co, 0.4 Å from site 2, 16 neighbours at 2.48–3.26 Å and the next at 3.56", "energy_from_the_grain_eV": -1.414, "dft_version": "0.2.0", "k_mesh": [5, 4, 2], "energy_eV": -490277.34766505833, "stress_GPa": [[-1.7346, 0.0715, -0.012], [0.0715, -0.8026, -0.0525], [-0.012, -0.0525, -1.7639]], "total_site_moment_bohr_magnetons": 185.21, "start_made_by": "relaxation in the learned potential PET-OMat", "start_angstrom": {"symbols": ["Co", "Co", "Co", "Co", "Co", "Co", "Co", "Co", "Co", "Co", "Co", "Co", "Co", "Co", "Co", "Co", "Co", "Co", "Co", "Co", "Co", "Co", "Co", "Co", "Co", "Co", "Co", "Co", "Co", "Co", "Co", "Co", "Co", "Co", "Co", "Co", "Co", "Co", "Co", "Co", "Co", "Co", "Co", "Co", "Co", "Co", "Co", "Co", "Co", "Co", "Co", "Co", "Co", "Co", "Co", "Co", "Co", "Co", "Co", "Co", "Co", "Co", "Co", "Co", "Co", "Co", "Co", "Co", "Co", "Co", "Co", "Co", "Co", "Co", "Co", "Co", "Co", "Co", "Co", "Co", "Co", "Br", "Co", "Co", "Co", "Co", "Co", "Co", "Co", "Co", "Co", "Co", "Co", "Co", "Co", "Co"], "cell": [[3.5138, 5.555806, 0.0], [-7.0276, 5.555806, 0.0], [0.0, 1.111161, 18.178242]], "positions": [[-2.656957, 10.802273, 14.201451], [-0.840287, 6.943121, 14.571789], [-2.639079, 8.608414, 15.128783], [-4.426272, 4.697968, 15.711855], [-6.119104, 6.402667, 16.343106], [-0.89616, 8.054314, 16.812491], [-2.630952, 9.717529, 17.399344], [-4.386987, 5.833836, 17.943477], [-2.637536, 6.401679, 0.339611], [-0.882575, 8.069283, 0.877249], [-2.635077, 9.746051, 1.442693], [-0.880355, 5.833264, 1.941484], [-2.638914, 7.559828, 2.54647], [-0.883088, 9.19194, 3.093835], [-6.152563, 5.324932, 3.631836], [-0.881229, 7.010051, 4.009092], [-2.625333, 7.426732, 13.09596], [-0.861681, 9.20016, 13.092158], [-2.655843, 10.813105, 11.991116], [-0.839127, 6.953764, 11.615875], [-2.637101, 8.614389, 11.064597], [-4.426621, 4.700629, 10.489169], [-2.645866, 6.436318, 9.884603], [-0.898108, 8.064901, 9.375298], [-2.630082, 9.727073, 8.778221], [-4.382578, 5.819563, 8.285712], [-2.635747, 7.55044, 7.658342], [-0.882635, 9.180767, 7.124911], [-6.150226, 5.314609, 6.595014], [-0.876686, 6.998425, 6.205192], [-2.636964, 8.580626, 5.113925], [-4.400205, 4.827869, 5.109508], [0.973325, 5.293921, 14.239383], [-4.439541, 6.931592, 14.539931], [0.946779, 3.050231, 15.228199], [-4.365228, 10.234689, 15.747204], [0.86029, 6.406542, 16.36185], [-4.382403, 8.046424, 16.817282], [0.886242, 4.175668, 17.410463], [2.644329, 5.847671, 17.936513], [-6.14497, 6.413255, 0.332624], [-4.388059, 8.077169, 0.872273], [0.879728, 4.195187, 1.444103], [-4.393992, 5.83433, 1.935991], [0.87911, 2.008271, 2.545639], [-4.391829, 9.194165, 3.092717], [0.881413, 5.324145, 3.634662], [-4.39446, 7.010333, 4.011388], [-6.312021, 7.451506, 13.094153], [-4.416225, 9.179161, 13.092394], [0.977293, 5.306319, 11.951779], [-4.43883, 6.943241, 11.645323], [0.945813, 3.058962, 10.963085], [-4.362577, 10.234826, 10.455474], [-6.116845, 6.414352, 9.843464], [-4.379251, 8.056899, 9.370868], [0.886972, 4.185548, 8.766499], [2.645694, 5.834455, 8.295273], [0.881962, 2.006163, 7.668649], [-4.386724, 9.186482, 7.131081], [0.880394, 5.318246, 6.591021], [-4.395393, 6.999941, 6.210076], [0.87878, 3.028135, 5.113911], [2.636352, 4.828775, 5.112791], [-2.71073, 5.275199, 14.242535], [2.6436, 6.868193, 14.767582], [-2.700559, 3.039738, 15.229592], [-0.875968, 4.753211, 15.793989], [-2.647892, 6.427358, 16.304023], [-0.87414, 2.529551, 16.824318], [-2.650367, 4.181335, 17.397958], [-0.895421, 5.837658, 17.944906], [0.873768, 6.416767, 0.334372], [-0.882034, 2.522671, 0.878811], [-2.639687, 4.186654, 1.453196], [2.635602, 5.837876, 1.931897], [0.878177, 7.560688, 2.552341], [-0.877165, 3.636315, 3.093833], [-2.63919, 5.322532, 3.639028], [-0.875677, 1.4535, 4.012914], [1.02491, 7.460916, 13.094749], [-0.87477, 4.023489, 13.097143], [-2.709701, 5.285726, 11.948947], [2.644412, 6.881164, 11.413847], [-2.69816, 3.048154, 10.961749], [-0.873395, 4.753041, 10.415018], [0.858156, 6.418509, 9.823788], [-0.873133, 2.542302, 9.361139], [-2.648853, 4.188059, 8.779465], [-0.899224, 5.821876, 8.283045], [0.87438, 7.564956, 7.665893], [-0.880767, 3.631856, 7.121779], [-2.639812, 5.308829, 6.578192], [-0.87741, 1.445404, 6.21348], [-2.636748, 3.02693, 5.107676], [-0.875424, 4.829216, 5.108085]]}, "relaxed_by_dft_angstrom": {"symbols": ["Co", "Co", "Co", "Co", "Co", "Co", "Co", "Co", "Co", "Co", "Co", "Co", "Co", "Co", "Co", "Co", "Co", "Co", "Co", "Co", "Co", "Co", "Co", "Co", "Co", "Co", "Co", "Co", "Co", "Co", "Co", "Co", "Co", "Co", "Co", "Co", "Co", "Co", "Co", "Co", "Co", "Co", "Co", "Co", "Co", "Co", "Co", "Co", "Co", "Co", "Co", "Co", "Co", "Co", "Co", "Co", "Co", "Co", "Co", "Co", "Co", "Co", "Co", "Co", "Co", "Co", "Co", "Co", "Co", "Co", "Co", "Co", "Co", "Co", "Co", "Co", "Co", "Co", "Co", "Co", "Co", "Br", "Co", "Co", "Co", "Co", "Co", "Co", "Co", "Co", "Co", "Co", "Co", "Co", "Co", "Co"], "cell": [[3.5138, 5.555806, 0.0], [-7.0276, 5.555806, 0.0], [0.0, 1.111161, 18.178242]], "positions": [[-2.629528, 10.807693, 14.208737], [-0.860725, 6.96905, 14.597395], [-2.639486, 8.609817, 15.135456], [-4.425014, 4.693061, 15.727717], [-6.126365, 6.403336, 16.346409], [-0.896318, 8.052576, 16.824446], [-2.632762, 9.717897, 17.407545], [-4.387645, 5.83667, 17.944916], [-2.636217, 6.403352, 0.344637], [-0.8798, 8.071535, 0.881644], [-2.635321, 9.745987, 1.446556], [-0.878281, 5.833551, 1.940319], [-2.637562, 7.559349, 2.55366], [-0.883115, 9.191658, 3.098528], [-6.152549, 5.324786, 3.631689], [-0.879393, 7.009922, 4.010569], [-2.641209, 7.401283, 13.097692], [-0.914382, 9.201515, 13.098427], [-2.625526, 10.814527, 11.98395], [-0.86324, 6.974961, 11.595657], [-2.638167, 8.610631, 11.059107], [-4.431512, 4.689001, 10.46441], [-2.644641, 6.431507, 9.874463], [-0.899669, 8.059176, 9.360786], [-2.631896, 9.724481, 8.764945], [-4.383254, 5.822678, 8.28113], [-2.634205, 7.549845, 7.648397], [-0.876819, 9.183429, 7.118731], [-6.151449, 5.313792, 6.594863], [-0.870232, 7.002293, 6.207407], [-2.637835, 8.582799, 5.111041], [-4.400343, 4.835605, 5.109376], [0.969568, 5.261882, 14.255292], [-4.429198, 6.960933, 14.577375], [0.946854, 3.04707, 15.230484], [-4.35943, 10.240687, 15.735384], [0.867424, 6.404009, 16.34194], [-4.377484, 8.053844, 16.837938], [0.888838, 4.181606, 17.409275], [2.641843, 5.847661, 17.935609], [-6.147919, 6.415351, 0.333441], [-4.390275, 8.076893, 0.881317], [0.879257, 4.193946, 1.446378], [-4.394105, 5.834044, 1.938227], [0.876875, 2.009222, 2.548941], [-4.391781, 9.1947, 3.097398], [0.881409, 5.322659, 3.633261], [-4.396325, 7.011966, 4.010736], [-6.232972, 7.429064, 13.095561], [-4.359828, 9.220683, 13.097263], [0.982873, 5.271029, 11.932497], [-4.43011, 6.97019, 11.612836], [0.952207, 3.048968, 10.95577], [-4.350985, 10.238145, 10.462106], [-6.12264, 6.411124, 9.839764], [-4.373716, 8.061673, 9.34774], [0.885934, 4.189342, 8.77057], [2.641144, 5.83355, 8.296747], [0.87727, 2.008275, 7.670148], [-4.392721, 9.186195, 7.121238], [0.880689, 5.315877, 6.592241], [-4.40125, 7.004718, 6.209557], [0.877438, 3.029949, 5.109941], [2.636637, 4.834998, 5.11181], [-2.737452, 5.26513, 14.261565], [2.653793, 6.878685, 14.710715], [-2.692708, 3.035952, 15.220477], [-0.881972, 4.743206, 15.778299], [-2.646583, 6.424044, 16.311753], [-0.873939, 2.520585, 16.82075], [-2.649372, 4.180572, 17.40029], [-0.889846, 5.840915, 17.944301], [0.877927, 6.41481, 0.331144], [-0.880609, 2.524162, 0.875062], [-2.638076, 4.18611, 1.451971], [2.634958, 5.837809, 1.933788], [0.879471, 7.56127, 2.554164], [-0.877395, 3.637821, 3.096837], [-2.637403, 5.3198, 3.636169], [-0.876822, 1.455375, 4.013695], [0.964524, 7.403146, 13.093627], [-0.900551, 4.090461, 13.073574], [-2.754187, 5.275638, 11.926114], [2.658257, 6.883083, 11.473924], [-2.698295, 3.03662, 10.96592], [-0.883018, 4.738235, 10.435788], [0.862515, 6.411099, 9.844987], [-0.874463, 2.528588, 9.369729], [-2.647176, 4.18768, 8.777771], [-0.89331, 5.823873, 8.284182], [0.878269, 7.56281, 7.672157], [-0.881014, 3.634927, 7.126596], [-2.637007, 5.310608, 6.579267], [-0.879103, 1.45024, 6.214283], [-2.635604, 3.028956, 5.106831], [-0.873896, 4.832575, 5.1104]]}}, {"cell": "Σ5(310) tilt boundary with one Br", "site": "in place of one Co, 0.0 Å from site 1, 10 neighbours at 2.47–2.79 Å and the next at 3.42", "energy_from_the_grain_eV": -1.208, "dft_version": "0.2.0", "k_mesh": [5, 4, 2], "energy_eV": -490277.16157289094, "stress_GPa": [[-1.3814, 0.0786, -0.0157], [0.0786, -0.3532, -0.0479], [-0.0157, -0.0479, -1.4091]], "total_site_moment_bohr_magnetons": 184.84, "start_made_by": "relaxation in the learned potential PET-OMat", "start_angstrom": {"symbols": ["Co", "Co", "Co", "Co", "Co", "Co", "Co", "Co", "Co", "Co", "Co", "Co", "Co", "Co", "Co", "Co", "Co", "Co", "Co", "Co", "Co", "Co", "Co", "Co", "Co", "Co", "Co", "Co", "Co", "Co", "Co", "Co", "Co", "Co", "Co", "Co", "Co", "Co", "Co", "Co", "Co", "Co", "Co", "Co", "Co", "Co", "Co", "Co", "Co", "Co", "Co", "Co", "Co", "Co", "Co", "Co", "Co", "Co", "Co", "Co", "Co", "Co", "Co", "Co", "Co", "Co", "Co", "Co", "Co", "Co", "Co", "Co", "Co", "Co", "Co", "Co", "Co", "Co", "Co", "Co", "Br", "Co", "Co", "Co", "Co", "Co", "Co", "Co", "Co", "Co", "Co", "Co", "Co", "Co", "Co", "Co"], "cell": [[3.5138, 5.555806, 0.0], [-7.0276, 5.555806, 0.0], [0.0, 1.111161, 18.178242]], "positions": [[-2.678946, 10.827812, 14.211248], [-0.921477, 6.899109, 14.69261], [-2.648, 8.621023, 15.140524], [-4.416996, 4.709787, 15.696562], [-6.141612, 6.422173, 16.322087], [-0.893974, 8.064745, 16.82117], [-2.63223, 9.728531, 17.390144], [-4.392166, 5.834138, 17.937485], [-2.641576, 6.404505, 0.327258], [-0.881591, 8.074761, 0.876159], [-2.635005, 9.745066, 1.441407], [-0.881697, 5.830978, 1.929958], [-2.63742, 7.557158, 2.544888], [-0.882181, 9.189171, 3.093653], [-6.153476, 5.322243, 3.633559], [-0.880587, 7.005776, 4.013558], [-2.595783, 7.421431, 13.095395], [-1.051294, 9.425184, 13.094128], [-2.676567, 10.838144, 11.979951], [-0.921138, 6.90938, 11.49334], [-2.646585, 8.627415, 11.052383], [-4.416716, 4.711838, 10.504493], [-2.644143, 6.424547, 9.885682], [-0.894986, 8.075418, 9.365646], [-2.631777, 9.736264, 8.787449], [-4.391185, 5.818999, 8.291057], [-2.640346, 7.551267, 7.674219], [-0.882373, 9.182701, 7.124315], [-6.149671, 5.312891, 6.593518], [-0.881424, 6.992776, 6.217252], [-2.636885, 8.580299, 5.114966], [-4.395826, 4.82745, 5.109286], [0.931919, 5.207391, 14.238097], [-4.399113, 6.928203, 14.564375], [0.908829, 3.074398, 15.14985], [-4.374032, 10.255238, 15.74134], [0.877121, 6.397901, 16.343888], [-4.386136, 8.050538, 16.806539], [0.880799, 4.169958, 17.39007], [2.641222, 5.843202, 17.936867], [-6.14141, 6.410536, 0.333278], [-4.390391, 8.075127, 0.866926], [0.878155, 4.191367, 1.435023], [-4.392765, 5.831945, 1.934496], [0.878523, 2.005462, 2.544466], [-4.393185, 9.192339, 3.090652], [0.878669, 5.320947, 3.628816], [-4.393749, 7.008561, 4.011295], [-6.197588, 7.447461, 13.09517], [-4.372521, 9.195009, 13.093091], [0.9322, 5.216473, 11.954353], [-4.398685, 6.938962, 11.621303], [0.909411, 3.080855, 11.042896], [-4.372987, 10.256101, 10.46167], [-6.140614, 6.433142, 9.863987], [-4.385717, 8.06075, 9.381609], [0.882462, 4.177998, 8.788295], [2.64323, 5.829066, 8.293179], [0.885464, 2.002989, 7.66476], [-4.387909, 9.184379, 7.136106], [0.877448, 5.312708, 6.603926], [-4.389282, 6.997574, 6.21164], [0.878114, 3.02517, 5.116237], [2.631073, 4.826651, 5.114416], [-2.644184, 5.238028, 14.204933], [2.681724, 6.949004, 14.720787], [-2.650504, 3.084716, 15.26509], [-0.870603, 4.690203, 15.70046], [-2.643638, 6.41427, 16.302191], [-0.871748, 2.513856, 16.840025], [-2.644082, 4.177439, 17.381866], [-0.888046, 5.836295, 17.927398], [0.87392, 6.41477, 0.330332], [-0.881273, 2.525892, 0.877192], [-2.639026, 4.189549, 1.447702], [2.635086, 5.837121, 1.930371], [0.876071, 7.559267, 2.548211], [-0.877799, 3.634604, 3.092792], [-2.636348, 5.319644, 3.635044], [-0.878472, 1.451302, 4.012373], [0.890422, 7.492737, 13.093227], [-0.731437, 3.883245, 13.095123], [-2.644043, 5.247563, 11.986434], [2.682799, 6.958295, 11.463345], [-2.650286, 3.090781, 10.925872], [-0.869967, 4.692082, 10.502206], [0.877843, 6.408936, 9.842896], [-0.869959, 2.526401, 9.346774], [-2.643818, 4.183376, 8.795712], [-0.889781, 5.819868, 8.30401], [0.874943, 7.561838, 7.669416], [-0.880563, 3.633478, 7.125004], [-2.638091, 5.309847, 6.58695], [-0.879319, 1.444455, 6.213849], [-2.636625, 3.024698, 5.114246], [-0.87513, 4.827872, 5.109712]]}, "relaxed_by_dft_angstrom": {"symbols": ["Co", "Co", "Co", "Co", "Co", "Co", "Co", "Co", "Co", "Co", "Co", "Co", "Co", "Co", "Co", "Co", "Co", "Co", "Co", "Co", "Co", "Co", "Co", "Co", "Co", "Co", "Co", "Co", "Co", "Co", "Co", "Co", "Co", "Co", "Co", "Co", "Co", "Co", "Co", "Co", "Co", "Co", "Co", "Co", "Co", "Co", "Co", "Co", "Co", "Co", "Co", "Co", "Co", "Co", "Co", "Co", "Co", "Co", "Co", "Co", "Co", "Co", "Co", "Co", "Co", "Co", "Co", "Co", "Co", "Co", "Co", "Co", "Co", "Co", "Co", "Co", "Co", "Co", "Co", "Co", "Br", "Co", "Co", "Co", "Co", "Co", "Co", "Co", "Co", "Co", "Co", "Co", "Co", "Co", "Co", "Co"], "cell": [[3.5138, 5.555806, 0.0], [-7.0276, 5.555806, 0.0], [0.0, 1.111161, 18.178242]], "positions": [[-2.710274, 10.852081, 14.21433], [-0.920567, 6.897445, 14.714156], [-2.648532, 8.625293, 15.129458], [-4.42404, 4.707133, 15.685962], [-6.135201, 6.428364, 16.333971], [-0.899957, 8.069425, 16.826364], [-2.631565, 9.726154, 17.391661], [-4.393298, 5.829331, 17.931447], [-2.641801, 6.402889, 0.328269], [-0.881704, 8.072408, 0.88115], [-2.632513, 9.745378, 1.442992], [-0.882762, 5.828917, 1.930282], [-2.637315, 7.55678, 2.548195], [-0.882489, 9.187805, 3.098464], [-6.15203, 5.320962, 3.633479], [-0.885255, 7.004344, 4.017033], [-2.603051, 7.38582, 13.095039], [-1.099981, 9.394924, 13.09115], [-2.710055, 10.860647, 11.976341], [-0.923384, 6.904195, 11.471281], [-2.648825, 8.629249, 11.062625], [-4.426849, 4.709478, 10.511381], [-2.65391, 6.413191, 9.880617], [-0.904885, 8.079365, 9.36119], [-2.632511, 9.734055, 8.786039], [-4.39257, 5.814203, 8.293532], [-2.641208, 7.54722, 7.67289], [-0.886609, 9.183576, 7.119107], [-6.148392, 5.316304, 6.593374], [-0.883242, 6.995536, 6.221106], [-2.637624, 8.582998, 5.111653], [-4.395497, 4.834119, 5.109499], [0.959321, 5.232459, 14.249281], [-4.398968, 6.929817, 14.574022], [0.914837, 3.081044, 15.139373], [-4.375395, 10.259034, 15.750577], [0.87862, 6.397736, 16.357933], [-4.381006, 8.053282, 16.809288], [0.884672, 4.168735, 17.397405], [2.645183, 5.846183, 17.942922], [-6.138616, 6.412462, 0.339036], [-4.387363, 8.074718, 0.871395], [0.878443, 4.190947, 1.439677], [-4.391373, 5.830453, 1.935439], [0.881418, 2.006205, 2.549474], [-4.392496, 9.193984, 3.094137], [0.878687, 5.321259, 3.62848], [-4.391463, 7.009636, 4.010795], [-6.185968, 7.445915, 13.095233], [-4.343493, 9.217276, 13.092123], [0.959324, 5.241958, 11.940259], [-4.398138, 6.936236, 11.616019], [0.916722, 3.085632, 11.055188], [-4.374914, 10.258819, 10.449514], [-6.132309, 6.440178, 9.851934], [-4.380548, 8.062656, 9.376811], [0.887321, 4.17775, 8.78178], [2.648324, 5.832724, 8.286745], [0.887523, 2.006155, 7.656116], [-4.384307, 9.186404, 7.130538], [0.877325, 5.312692, 6.604027], [-4.387262, 7.00092, 6.210938], [0.880383, 3.029034, 5.109075], [2.631289, 4.834196, 5.114672], [-2.645404, 5.22168, 14.200009], [2.680061, 6.980825, 14.756583], [-2.651115, 3.072955, 15.261586], [-0.862737, 4.682091, 15.689755], [-2.6496, 6.405207, 16.307974], [-0.86844, 2.522025, 16.857271], [-2.64575, 4.17669, 17.387594], [-0.889458, 5.831259, 17.921658], [0.872906, 6.414769, 0.333879], [-0.881546, 2.526565, 0.884713], [-2.64091, 4.186749, 1.445733], [2.636234, 5.837467, 1.933462], [0.874843, 7.559387, 2.555719], [-0.877346, 3.635194, 3.097829], [-2.636117, 5.314132, 3.631663], [-0.875921, 1.452745, 4.012299], [0.892015, 7.438892, 13.090746], [-0.705836, 3.855013, 13.094654], [-2.64688, 5.228059, 11.991204], [2.681445, 6.991012, 11.426353], [-2.654606, 3.076801, 10.926454], [-0.861993, 4.68007, 10.512947], [0.877742, 6.409625, 9.825483], [-0.866095, 2.534271, 9.329318], [-2.649352, 4.182794, 8.794155], [-0.895005, 5.812171, 8.311572], [0.871398, 7.564583, 7.664773], [-0.882222, 3.63801, 7.119546], [-2.639114, 5.303959, 6.590136], [-0.882822, 1.453682, 6.212872], [-2.640007, 3.026399, 5.103362], [-0.875253, 4.831643, 5.109961]]}}, {"cell": "clean Σ5(100) twist boundary", "dft_version": "0.2.0", "k_mesh": [4, 4, 2], "energy_eV": -513145.8008726877, "stress_GPa": [[2.1205, -0.0032, 0.052], [-0.0032, 2.1253, -0.1039], [0.052, -0.1039, 0.7762]], "total_site_moment_bohr_magnetons": 195.7, "start_made_by": "relaxation in the learned potential PET-OMat", "start_angstrom": {"symbols": ["Co", "Co", "Co", "Co", "Co", "Co", "Co", "Co", "Co", "Co", "Co", "Co", "Co", "Co", "Co", "Co", "Co", "Co", "Co", "Co", "Co", "Co", "Co", "Co", "Co", "Co", "Co", "Co", "Co", "Co", "Co", "Co", "Co", "Co", "Co", "Co", "Co", "Co", "Co", "Co", "Co", "Co", "Co", "Co", "Co", "Co", "Co", "Co", "Co", "Co", "Co", "Co", "Co", "Co", "Co", "Co", "Co", "Co", "Co", "Co", "Co", "Co", "Co", "Co", "Co", "Co", "Co", "Co", "Co", "Co", "Co", "Co", "Co", "Co", "Co", "Co", "Co", "Co", "Co", "Co", "Co", "Co", "Co", "Co", "Co", "Co", "Co", "Co", "Co", "Co", "Co", "Co", "Co", "Co", "Co", "Co", "Co", "Co", "Co", "Co"], "cell": [[7.453895, -2.484632, 0.0], [2.484632, 7.453895, 0.0], [0.041411, -0.082821, 18.012229]], "positions": [[7.555285, 2.411191, 14.566749], [2.457577, 2.412761, 14.564645], [2.53662, 4.83325, 14.547994], [4.999454, 2.428413, 14.39701], [7.508661, -0.006897, 14.579157], [8.761604, 3.664341, 16.238944], [3.777966, 3.635213, 16.248772], [6.243269, 1.19243, 16.242713], [1.264661, 1.160509, 16.253542], [1.291151, 3.660859, 16.351185], [2.486001, 7.464932, 0.010518], [7.440442, 0.000803, 0.009139], [7.444361, 2.511895, 0.010707], [2.500426, 2.479785, 0.010321], [2.503322, 4.995065, 0.011922], [1.223394, 1.243916, 1.786878], [1.245772, 3.738006, 1.681547], [8.720062, 3.747938, 1.788441], [3.739682, 3.717143, 1.787354], [6.204811, 1.275381, 1.787699], [2.422438, 2.496818, 3.469056], [2.486878, 4.914631, 3.468794], [2.488417, 7.46432, 3.637353], [7.458682, 0.075435, 3.467399], [7.521989, 2.493816, 3.467871], [2.769241, 5.7717, 12.472725], [7.165768, -0.792041, 12.474829], [6.664953, 2.788164, 12.49148], [8.703415, 1.23207, 12.642464], [3.291428, 2.215989, 12.460317], [6.980185, 1.015601, 10.80053], [1.482067, 2.015431, 10.790702], [8.460918, 2.968712, 10.796761], [2.963584, 3.974241, 10.785932], [7.464391, -2.47404, 10.688289], [8.698516, 1.25148, 9.016727], [3.215246, 2.239615, 9.018106], [2.741839, 5.705359, 9.016538], [7.203685, -0.715155, 9.016925], [6.733015, 2.747258, 9.015323], [2.964139, 3.974005, 7.240367], [4.972838, 2.495453, 7.345698], [6.980726, 1.01503, 7.238804], [1.48323, 2.018467, 7.239891], [8.462793, 2.970995, 7.239546], [7.170519, -0.787765, 5.558189], [6.658802, 2.782363, 5.558451], [8.699477, 1.253781, 5.389892], [3.285895, 2.209428, 5.559846], [2.773953, 5.778308, 5.559375], [2.586021, -0.073441, 14.566749], [7.426841, 4.897393, 14.564645], [5.021252, -0.136013, 14.547994], [2.514822, 7.397676, 14.39701], [5.024029, 4.962367, 14.579157], [3.792341, 1.17971, 16.238944], [6.262598, -1.33405, 16.248772], [3.758637, 6.161694, 16.242713], [6.233924, 3.645141, 16.253542], [6.260415, 6.145491, 16.351185], [4.970633, 2.495669, 0.010518], [4.95581, 4.970066, 0.009139], [2.475097, 0.027263, 0.010707], [7.469689, 4.964416, 0.010321], [4.987954, 0.025801, 0.011922], [6.192657, 3.728548, 1.786878], [6.215035, 6.222638, 1.681547], [3.750799, 1.263307, 1.788441], [6.224313, -1.25212, 1.787354], [3.720179, 6.244645, 1.787699], [7.391701, 4.98145, 3.469056], [4.97151, -0.054632, 3.468794], [4.973049, 2.495057, 3.637353], [4.97405, 5.044698, 3.467399], [2.552725, 0.009185, 3.467871], [5.253872, 0.802436, 12.472725], [4.681136, 4.177223, 12.474829], [1.69569, 0.303532, 12.49148], [3.734152, -1.252562, 12.642464], [8.260691, 4.700621, 12.460317], [4.495553, 5.984865, 10.80053], [6.451331, 4.500063, 10.790702], [3.491655, 0.48408, 10.796761], [5.448216, -0.995022, 10.785932], [4.979759, 2.495223, 10.688289], [3.729253, -1.233151, 9.016727], [8.184509, 4.724247, 9.018106], [5.226471, 0.736095, 9.016538], [4.719053, 4.254109, 9.016925], [1.763752, 0.262626, 9.015323], [5.448771, -0.995259, 7.240367], [7.45747, -2.473811, 7.345698], [4.496095, 5.984294, 7.238804], [6.452494, 4.503098, 7.239891], [3.49353, 0.486364, 7.239546], [4.685887, 4.181498, 5.558189], [1.689539, 0.297731, 5.558451], [3.730213, -1.230851, 5.389892], [8.255159, 4.69406, 5.559846], [5.258585, 0.809045, 5.559375]]}, "relaxed_by_dft_angstrom": {"symbols": ["Co", "Co", "Co", "Co", "Co", "Co", "Co", "Co", "Co", "Co", "Co", "Co", "Co", "Co", "Co", "Co", "Co", "Co", "Co", "Co", "Co", "Co", "Co", "Co", "Co", "Co", "Co", "Co", "Co", "Co", "Co", "Co", "Co", "Co", "Co", "Co", "Co", "Co", "Co", "Co", "Co", "Co", "Co", "Co", "Co", "Co", "Co", "Co", "Co", "Co", "Co", "Co", "Co", "Co", "Co", "Co", "Co", "Co", "Co", "Co", "Co", "Co", "Co", "Co", "Co", "Co", "Co", "Co", "Co", "Co", "Co", "Co", "Co", "Co", "Co", "Co", "Co", "Co", "Co", "Co", "Co", "Co", "Co", "Co", "Co", "Co", "Co", "Co", "Co", "Co", "Co", "Co", "Co", "Co", "Co", "Co", "Co", "Co", "Co", "Co"], "cell": [[7.453895, -2.484632, 0.0], [2.484632, 7.453895, 0.0], [0.041411, -0.082821, 18.012229]], "positions": [[7.574829, 2.418711, 14.557733], [2.432145, 2.408647, 14.555177], [2.541164, 4.8124, 14.54188], [4.997622, 2.438359, 14.390403], [7.501468, 0.018266, 14.568661], [8.760157, 3.667073, 16.238679], [3.775393, 3.638, 16.252567], [6.242209, 1.196888, 16.241998], [1.262055, 1.164891, 16.256473], [1.288668, 3.663792, 16.35432], [2.48478, 7.466717, 0.010639], [7.432556, 0.006865, 0.010212], [7.447611, 2.520779, 0.010316], [2.496038, 2.474037, 0.010935], [2.510206, 4.99364, 0.011153], [1.222444, 1.245851, 1.785334], [1.245297, 3.739597, 1.678866], [8.720533, 3.748169, 1.787261], [3.738557, 3.717602, 1.785328], [6.205424, 1.27712, 1.787202], [2.399749, 2.491655, 3.476951], [2.492056, 4.89271, 3.477289], [2.486952, 7.46588, 3.64385], [7.45224, 0.099365, 3.477366], [7.544876, 2.500732, 3.477572], [2.786984, 5.782823, 12.481741], [7.147217, -0.809918, 12.484297], [6.650999, 2.804309, 12.497594], [8.710272, 1.224636, 12.649071], [3.307243, 2.195138, 12.470813], [6.981502, 1.012804, 10.800795], [1.482753, 2.0117, 10.786907], [8.463848, 2.965188, 10.797476], [2.965526, 3.969527, 10.783001], [7.465246, -2.477787, 10.685154], [8.699212, 1.249433, 9.016606], [3.215365, 2.22967, 9.017033], [2.750897, 5.702629, 9.016929], [7.196454, -0.715217, 9.016311], [6.736006, 2.75362, 9.016092], [2.965117, 3.972084, 7.241911], [4.973826, 2.494118, 7.348379], [6.981194, 1.015268, 7.239984], [1.482923, 2.017292, 7.241917], [8.464552, 2.970443, 7.240043], [7.152775, -0.802818, 5.550295], [6.644372, 2.799658, 5.549956], [8.699845, 1.251672, 5.383395], [3.301175, 2.189917, 5.549879], [2.793218, 5.792469, 5.549673], [2.605566, -0.06592, 14.557733], [7.401409, 4.893279, 14.555177], [5.025795, -0.156864, 14.54188], [2.51299, 7.407622, 14.390403], [5.016837, 4.987529, 14.568661], [3.790894, 1.182442, 16.238679], [6.260024, -1.331263, 16.252567], [3.757577, 6.166151, 16.241998], [6.231318, 3.649522, 16.256473], [6.257931, 6.148423, 16.35432], [4.969412, 2.497453, 0.010639], [4.947925, 4.976129, 0.010212], [2.478348, 0.036147, 0.010316], [7.465301, 4.958669, 0.010935], [4.994838, 0.024376, 0.011153], [6.191707, 3.730483, 1.785334], [6.21456, 6.224229, 1.678866], [3.751269, 1.263538, 1.787261], [6.223189, -1.251661, 1.785328], [3.720792, 6.246383, 1.787202], [7.369012, 4.976286, 3.476951], [4.976688, -0.076554, 3.477289], [4.971583, 2.496616, 3.64385], [4.967609, 5.068629, 3.477366], [2.575613, 0.016101, 3.477572], [5.271616, 0.813559, 12.481741], [4.662586, 4.159346, 12.484297], [1.681735, 0.319677, 12.497594], [3.741009, -1.259995, 12.649071], [8.276506, 4.679769, 12.470813], [4.49687, 5.982068, 10.800795], [6.452016, 4.496331, 10.786907], [3.494584, 0.480557, 10.797476], [5.450158, -0.999736, 10.783001], [4.980614, 2.491477, 10.685154], [3.729948, -1.235199, 9.016606], [8.184628, 4.714302, 9.017033], [5.235528, 0.733366, 9.016929], [4.711823, 4.254047, 9.016311], [1.766742, 0.268989, 9.016092], [5.449749, -0.99718, 7.241911], [7.458458, -2.475146, 7.348379], [4.496562, 5.984532, 7.239984], [6.452186, 4.501924, 7.241917], [3.495288, 0.485811, 7.240043], [4.668143, 4.166445, 5.550295], [1.675108, 0.315026, 5.549956], [3.730581, -1.232959, 5.383395], [8.270438, 4.674549, 5.549879], [5.27785, 0.823206, 5.549673]]}}, {"cell": "Σ5(100) twist boundary with one Br", "site": "in place of one Co, 0.2 Å from site 3, 10 neighbours at 2.41–2.78 Å and the next at 3.42", "energy_from_the_grain_eV": -1.294, "dft_version": "0.2.0", "k_mesh": [4, 4, 2], "energy_eV": -510804.46932997444, "stress_GPa": [[0.556, -0.094, -0.1585], [-0.094, 1.038, 0.2283], [-0.1585, 0.2283, -0.5664]], "total_site_moment_bohr_magnetons": 193.2, "start_made_by": "relaxation in the learned potential PET-OMat", "start_angstrom": {"symbols": ["Co", "Co", "Co", "Co", "Co", "Co", "Co", "Co", "Co", "Co", "Co", "Co", "Co", "Co", "Co", "Co", "Co", "Co", "Co", "Co", "Co", "Co", "Co", "Co", "Co", "Co", "Co", "Co", "Co", "Co", "Co", "Co", "Co", "Co", "Co", "Co", "Co", "Co", "Co", "Co", "Co", "Co", "Co", "Co", "Co", "Co", "Co", "Co", "Co", "Co", "Br", "Co", "Co", "Co", "Co", "Co", "Co", "Co", "Co", "Co", "Co", "Co", "Co", "Co", "Co", "Co", "Co", "Co", "Co", "Co", "Co", "Co", "Co", "Co", "Co", "Co", "Co", "Co", "Co", "Co", "Co", "Co", "Co", "Co", "Co", "Co", "Co", "Co", "Co", "Co", "Co", "Co", "Co", "Co", "Co", "Co", "Co", "Co", "Co", "Co"], "cell": [[7.453895, -2.484632, 0.0], [2.484632, 7.453895, 0.0], [0.041411, -0.082821, 18.012229]], "positions": [[7.619626, 2.254897, 14.572413], [2.567032, 2.362216, 14.571812], [2.638824, 4.697909, 14.482537], [5.078876, 2.281266, 14.43816], [7.698164, -0.165218, 14.587624], [8.83132, 3.511138, 16.245218], [3.857044, 3.490081, 16.30405], [6.343218, 0.999168, 16.240126], [1.319992, 1.063417, 16.376273], [1.389335, 3.538693, 16.364672], [2.562097, 7.298607, 0.038896], [7.531403, -0.134726, 0.043266], [7.544525, 2.347358, 0.044053], [2.589486, 2.320264, 0.035801], [2.601648, 4.852228, 0.027696], [1.313716, 1.075796, 1.75867], [1.353643, 3.596574, 1.724553], [8.811326, 3.576368, 1.834258], [3.819791, 3.567018, 1.787454], [6.280885, 1.112428, 1.831661], [2.479379, 2.311617, 3.475523], [2.62192, 4.731285, 3.566345], [2.524683, 7.358425, 3.635867], [7.580838, -0.079745, 3.453205], [7.594686, 2.340092, 3.486873], [2.655008, 5.890851, 12.458362], [7.019847, -0.594781, 12.447113], [6.596905, 3.03177, 12.58731], [8.635073, 1.313471, 12.621453], [3.22541, 2.41519, 12.412857], [6.889326, 1.199647, 10.801266], [1.397211, 2.168815, 10.747498], [8.359225, 3.132733, 10.798402], [2.864754, 4.141014, 10.717862], [7.39574, -2.298464, 10.706118], [8.597938, 1.421203, 9.002336], [3.141087, 2.388785, 9.010101], [2.660552, 5.887589, 9.012075], [7.110125, -0.544141, 9.005089], [6.65177, 2.918611, 9.00135], [2.873352, 4.14358, 7.284275], [4.909672, 2.669289, 7.330115], [6.886633, 1.187581, 7.214035], [1.399486, 2.171872, 7.257386], [8.368384, 3.135502, 7.219336], [7.044108, -0.631696, 5.563874], [6.579646, 3.002555, 5.477534], [8.630198, 1.344556, 5.408936], [3.227336, 2.398081, 5.590551], [2.683636, 5.93057, 5.561705], [2.65474, -0.237777, 14.49691], [7.438447, 4.687919, 14.580205], [5.375469, -0.387858, 14.38014], [2.350765, 7.348969, 14.353852], [5.116954, 4.663523, 14.597928], [3.921197, 1.032375, 16.274987], [6.347068, -1.480933, 16.326233], [3.803405, 5.967772, 16.285073], [6.324103, 3.450117, 16.342287], [6.402534, 5.930781, 16.396151], [5.04554, 2.305929, 0.024936], [5.036478, 4.823438, 0.037195], [2.579039, -0.136483, 0.019312], [7.548479, 4.793888, 0.042891], [5.088368, -0.137963, 0.038795], [6.276745, 3.560073, 1.769652], [6.317344, 6.080646, 1.714967], [3.836247, 1.092714, 1.825552], [6.304021, -1.402113, 1.792195], [3.802836, 6.080288, 1.821803], [7.446303, 4.797551, 3.473991], [5.103028, -0.239068, 3.567085], [5.005189, 2.38733, 3.636284], [5.093691, 4.89134, 3.455298], [2.624551, -0.144665, 3.483538], [5.166182, 0.976659, 12.449867], [4.550609, 4.341209, 12.444147], [1.534963, 0.576431, 12.531069], [3.744485, -1.201028, 12.561313], [8.206356, 4.887189, 12.434524], [4.396427, 6.159732, 10.821841], [6.371712, 4.651278, 10.749783], [3.391116, 0.647383, 10.811046], [5.356543, -0.827087, 10.722009], [4.919256, 2.671691, 10.693315], [3.625637, -1.064801, 9.01209], [8.110536, 4.874954, 9.004107], [5.143399, 0.91525, 9.011024], [4.625157, 4.426629, 9.011942], [1.681721, 0.431936, 9.012074], [5.355872, -0.82601, 7.283544], [7.396298, -2.300118, 7.3286], [4.402662, 6.157063, 7.216755], [6.368247, 4.658496, 7.256874], [3.396886, 0.650046, 7.223424], [4.558979, 4.337861, 5.565425], [1.613112, 0.519015, 5.476126], [3.657924, -1.14004, 5.407758], [8.195869, 4.88334, 5.588505], [5.165774, 0.959602, 5.5627]]}, "relaxed_by_dft_angstrom": {"symbols": ["Co", "Co", "Co", "Co", "Co", "Co", "Co", "Co", "Co", "Co", "Co", "Co", "Co", "Co", "Co", "Co", "Co", "Co", "Co", "Co", "Co", "Co", "Co", "Co", "Co", "Co", "Co", "Co", "Co", "Co", "Co", "Co", "Co", "Co", "Co", "Co", "Co", "Co", "Co", "Co", "Co", "Co", "Co", "Co", "Co", "Co", "Co", "Co", "Co", "Co", "Br", "Co", "Co", "Co", "Co", "Co", "Co", "Co", "Co", "Co", "Co", "Co", "Co", "Co", "Co", "Co", "Co", "Co", "Co", "Co", "Co", "Co", "Co", "Co", "Co", "Co", "Co", "Co", "Co", "Co", "Co", "Co", "Co", "Co", "Co", "Co", "Co", "Co", "Co", "Co", "Co", "Co", "Co", "Co", "Co", "Co", "Co", "Co", "Co", "Co"], "cell": [[7.453895, -2.484632, 0.0], [2.484632, 7.453895, 0.0], [0.041411, -0.082821, 18.012229]], "positions": [[7.596649, 2.257969, 14.590533], [2.575896, 2.397617, 14.591535], [2.610205, 4.740849, 14.495261], [5.088801, 2.287111, 14.435488], [7.703227, -0.151367, 14.60417], [8.830626, 3.530405, 16.252404], [3.851946, 3.500428, 16.299133], [6.322944, 1.004552, 16.244973], [1.31454, 1.088247, 16.377142], [1.37886, 3.560787, 16.385971], [2.556125, 7.313597, 0.038842], [7.521678, -0.119312, 0.049989], [7.533083, 2.355778, 0.050215], [2.592892, 2.328468, 0.032346], [2.592712, 4.864047, 0.035603], [1.302607, 1.095189, 1.757722], [1.346584, 3.609817, 1.714415], [8.801153, 3.59571, 1.837286], [3.810273, 3.580282, 1.787635], [6.27099, 1.125836, 1.830959], [2.471006, 2.323317, 3.483538], [2.609054, 4.751636, 3.555898], [2.517729, 7.388853, 3.641611], [7.574408, -0.061583, 3.453688], [7.573598, 2.348933, 3.476195], [2.65406, 5.884564, 12.450059], [7.046375, -0.603563, 12.46219], [6.60243, 2.996781, 12.584064], [8.651476, 1.318179, 12.630387], [3.231494, 2.410154, 12.419735], [6.896216, 1.188332, 10.806023], [1.40036, 2.166515, 10.75315], [8.368002, 3.119564, 10.800933], [2.879453, 4.128009, 10.723976], [7.393984, -2.309587, 10.694935], [8.608172, 1.403098, 9.00232], [3.151078, 2.383219, 9.007312], [2.659151, 5.872444, 9.009646], [7.121094, -0.552064, 9.004663], [6.659585, 2.90249, 9.002276], [2.882395, 4.126764, 7.282274], [4.917663, 2.652459, 7.331593], [6.897674, 1.171567, 7.209224], [1.407359, 2.158877, 7.25681], [8.376471, 3.118305, 7.217862], [7.055154, -0.641987, 5.560153], [6.591178, 2.980121, 5.486614], [8.650317, 1.325952, 5.403991], [3.23813, 2.384438, 5.590761], [2.68009, 5.911317, 5.569951], [2.632048, -0.234327, 14.500894], [7.443749, 4.684808, 14.581052], [5.371456, -0.387638, 14.38132], [2.347607, 7.374235, 14.349555], [5.119374, 4.653889, 14.628677], [3.891133, 1.023371, 16.246796], [6.343181, -1.474793, 16.319656], [3.816345, 5.998565, 16.265586], [6.320332, 3.448981, 16.351798], [6.394455, 5.93259, 16.406446], [5.034168, 2.325915, 0.031818], [5.027567, 4.838919, 0.034459], [2.567614, -0.128287, 0.035318], [7.54878, 4.804144, 0.051081], [5.073094, -0.121141, 0.036561], [6.263799, 3.577603, 1.765288], [6.308219, 6.093823, 1.706918], [3.82789, 1.108029, 1.83081], [6.294039, -1.389121, 1.786421], [3.791764, 6.099054, 1.825711], [7.440393, 4.80644, 3.482569], [5.090526, -0.221773, 3.557655], [4.998896, 2.414809, 3.639512], [5.090448, 4.906859, 3.454178], [2.604596, -0.134906, 3.47758], [5.151563, 0.946392, 12.439366], [4.563857, 4.345358, 12.460314], [1.577853, 0.5223, 12.466541], [3.726744, -1.19067, 12.522786], [8.199726, 4.896366, 12.434127], [4.401428, 6.135915, 10.801131], [6.380114, 4.636007, 10.753647], [3.405626, 0.64825, 10.78899], [5.367753, -0.837098, 10.719516], [4.91967, 2.663386, 10.691013], [3.637358, -1.0855, 9.008952], [8.120056, 4.863087, 9.005128], [5.151579, 0.905691, 9.007925], [4.635954, 4.412918, 9.007476], [1.688142, 0.419689, 9.008586], [5.367954, -0.842128, 7.284243], [7.401431, -2.317423, 7.334942], [4.410425, 6.139475, 7.214684], [6.376006, 4.642742, 7.256159], [3.408186, 0.633972, 7.225693], [4.564906, 4.32893, 5.557845], [1.626011, 0.492634, 5.491034], [3.676056, -1.158419, 5.408633], [8.204513, 4.874055, 5.59122], [5.162808, 0.936719, 5.570007]]}}, {"cell": "Σ5(100) twist boundary with one Br", "site": "in place of one Co, 0.3 Å from site 5, 12 neighbours at 2.47–2.86 Å and the next at 3.45", "energy_from_the_grain_eV": -1.062, "dft_version": "0.2.0", "k_mesh": [4, 4, 2], "energy_eV": -510804.2257188888, "stress_GPa": [[0.5199, -0.003, 0.0502], [-0.003, 0.5245, -0.0968], [0.0502, -0.0968, -0.8579]], "total_site_moment_bohr_magnetons": 193.24, "start_made_by": "relaxation in the learned potential PET-OMat", "start_angstrom": {"symbols": ["Co", "Co", "Co", "Co", "Co", "Co", "Co", "Co", "Co", "Co", "Co", "Co", "Co", "Co", "Co", "Co", "Co", "Co", "Co", "Co", "Co", "Co", "Br", "Co", "Co", "Co", "Co", "Co", "Co", "Co", "Co", "Co", "Co", "Co", "Co", "Co", "Co", "Co", "Co", "Co", "Co", "Co", "Co", "Co", "Co", "Co", "Co", "Co", "Co", "Co", "Co", "Co", "Co", "Co", "Co", "Co", "Co", "Co", "Co", "Co", "Co", "Co", "Co", "Co", "Co", "Co", "Co", "Co", "Co", "Co", "Co", "Co", "Co", "Co", "Co", "Co", "Co", "Co", "Co", "Co", "Co", "Co", "Co", "Co", "Co", "Co", "Co", "Co", "Co", "Co", "Co", "Co", "Co", "Co", "Co", "Co", "Co", "Co", "Co", "Co"], "cell": [[7.453895, -2.484632, 0.0], [2.484632, 7.453895, 0.0], [0.041411, -0.082821, 18.012229]], "positions": [[7.579841, 2.425081, 14.552476], [2.431821, 2.411146, 14.550944], [2.543006, 4.815088, 14.536081], [4.999025, 2.442525, 14.383012], [7.504364, 0.02263, 14.563197], [8.76397, 3.673973, 16.228369], [3.780966, 3.643212, 16.232981], [6.240002, 1.200421, 16.220992], [1.261132, 1.165734, 16.245984], [1.290325, 3.668513, 16.335229], [2.486216, 7.471084, 0.008085], [7.436943, 0.023428, -0.015868], [7.450913, 2.532355, -0.009538], [2.495325, 2.471483, -0.009244], [2.508526, 4.986214, -0.013992], [1.267937, 1.287892, 1.704593], [1.24614, 3.743293, 1.662379], [8.675414, 3.714655, 1.706846], [3.731966, 3.702097, 1.757623], [6.214815, 1.300308, 1.761436], [2.395802, 2.453049, 3.461064], [2.498719, 4.76439, 3.510097], [2.487547, 7.469152, 3.851417], [7.448256, 0.232292, 3.511665], [7.552168, 2.546018, 3.462319], [2.786939, 5.786784, 12.484448], [7.146487, -0.808831, 12.48778], [6.652241, 2.806374, 12.500724], [8.710066, 1.226939, 12.651163], [3.305428, 2.196862, 12.474217], [6.982794, 1.013222, 10.812047], [1.481806, 2.013135, 10.797341], [8.464162, 2.968303, 10.807805], [2.964109, 3.974194, 10.795032], [7.464641, -2.474963, 10.693751], [8.698983, 1.252842, 9.040495], [3.221544, 2.230002, 9.046714], [2.750361, 5.708531, 9.033207], [7.196442, -0.714978, 9.032394], [6.729673, 2.759881, 9.04546], [2.979594, 3.974046, 7.270907], [4.974355, 2.497087, 7.36331], [6.967838, 1.020244, 7.269244], [1.494071, 2.033857, 7.279728], [8.454165, 2.960503, 7.276746], [7.156082, -0.717417, 5.638264], [6.647464, 2.775999, 5.553605], [8.701236, 1.254136, 5.415748], [3.300264, 2.21958, 5.553575], [2.791503, 5.713799, 5.63614], [2.607881, -0.062047, 14.551734], [7.402663, 4.898122, 14.550254], [5.029432, -0.155858, 14.536886], [2.514194, 7.411562, 14.387982], [5.017735, 4.993635, 14.563944], [3.791375, 1.190151, 16.218606], [6.264751, -1.329192, 16.242512], [3.756302, 6.172463, 16.230837], [6.233668, 3.649784, 16.236475], [6.259699, 6.153352, 16.335266], [4.970559, 2.501626, -0.013826], [4.942341, 4.982763, -0.010193], [2.49178, 0.037838, -0.015289], [7.454892, 4.966464, -0.01464], [5.003432, 0.027183, -0.00876], [6.172986, 3.742325, 1.758459], [6.215784, 6.228218, 1.66227], [3.771583, 1.259607, 1.760308], [6.186504, -1.202439, 1.705159], [3.76029, 6.205329, 1.706342], [7.238885, 4.973982, 3.510286], [5.018419, -0.078354, 3.461659], [4.971836, 2.500873, 3.640775], [4.926262, 5.078024, 3.461866], [2.707298, 0.024962, 3.511596], [5.271237, 0.814528, 12.484395], [4.661995, 4.163169, 12.488012], [1.680139, 0.322116, 12.500531], [3.740971, -1.25731, 12.651213], [8.277326, 4.681182, 12.474044], [4.496174, 5.985239, 10.811075], [6.453889, 4.499831, 10.798736], [3.492303, 0.481837, 10.808595], [5.450836, -0.99778, 10.793639], [4.980453, 2.49445, 10.705591], [3.729594, -1.231992, 9.040564], [8.18717, 4.717685, 9.033152], [5.238498, 0.742843, 9.046617], [4.708737, 4.250932, 9.045888], [1.763499, 0.272017, 9.032171], [5.436964, -0.982982, 7.279407], [7.458338, -2.472477, 7.341884], [4.509727, 5.977168, 7.277681], [6.45073, 4.491229, 7.271159], [3.496774, 0.502689, 7.269371], [4.695911, 4.172105, 5.554258], [1.757464, 0.316384, 5.637739], [3.730986, -1.228783, 5.416402], [8.188757, 4.681029, 5.636887], [5.251764, 0.824147, 5.553524]]}, "relaxed_by_dft_angstrom": {"symbols": ["Co", "Co", "Co", "Co", "Co", "Co", "Co", "Co", "Co", "Co", "Co", "Co", "Co", "Co", "Co", "Co", "Co", "Co", "Co", "Co", "Co", "Co", "Br", "Co", "Co", "Co", "Co", "Co", "Co", "Co", "Co", "Co", "Co", "Co", "Co", "Co", "Co", "Co", "Co", "Co", "Co", "Co", "Co", "Co", "Co", "Co", "Co", "Co", "Co", "Co", "Co", "Co", "Co", "Co", "Co", "Co", "Co", "Co", "Co", "Co", "Co", "Co", "Co", "Co", "Co", "Co", "Co", "Co", "Co", "Co", "Co", "Co", "Co", "Co", "Co", "Co", "Co", "Co", "Co", "Co", "Co", "Co", "Co", "Co", "Co", "Co", "Co", "Co", "Co", "Co", "Co", "Co", "Co", "Co", "Co", "Co", "Co", "Co", "Co", "Co"], "cell": [[7.453895, -2.484632, 0.0], [2.484632, 7.453895, 0.0], [0.041411, -0.082821, 18.012229]], "positions": [[7.573442, 2.423971, 14.5554], [2.434399, 2.417801, 14.552065], [2.541593, 4.825803, 14.535513], [4.997542, 2.442001, 14.381521], [7.498214, 0.020001, 14.561781], [8.763577, 3.676104, 16.228375], [3.777478, 3.646747, 16.232182], [6.239451, 1.201687, 16.223711], [1.258002, 1.169937, 16.243699], [1.288301, 3.670263, 16.333207], [2.484407, 7.474504, 0.002398], [7.436259, 0.028732, -0.018669], [7.446589, 2.527262, -0.019988], [2.495666, 2.482814, -0.01945], [2.505211, 4.98638, -0.016582], [1.259475, 1.288597, 1.704713], [1.244015, 3.746893, 1.663475], [8.681431, 3.721707, 1.704689], [3.736355, 3.715193, 1.758115], [6.206711, 1.29504, 1.758833], [2.393181, 2.474708, 3.457399], [2.511967, 4.799746, 3.487832], [2.493527, 7.470254, 3.925457], [7.428988, 0.209098, 3.490683], [7.551848, 2.535113, 3.458811], [2.782718, 5.782484, 12.479093], [7.156402, -0.807757, 12.482998], [6.657457, 2.804799, 12.501472], [8.710219, 1.227298, 12.653679], [3.303969, 2.192597, 12.475688], [6.984934, 1.013859, 10.81208], [1.486229, 2.010944, 10.800625], [8.463773, 2.966334, 10.809059], [2.965722, 3.968825, 10.796517], [7.46627, -2.477465, 10.690698], [8.701435, 1.249166, 9.041123], [3.226233, 2.229974, 9.045636], [2.751185, 5.69931, 9.037718], [7.199801, -0.713038, 9.03737], [6.728263, 2.752457, 9.043975], [2.9765, 3.956821, 7.273162], [4.974942, 2.493672, 7.356442], [6.973894, 1.029224, 7.272587], [1.496717, 2.022191, 7.275273], [8.454827, 2.964384, 7.27436], [7.188925, -0.726454, 5.659828], [6.661629, 2.785205, 5.547486], [8.702108, 1.25314, 5.407493], [3.286275, 2.200483, 5.544847], [2.762762, 5.7158, 5.658729], [2.600393, -0.057152, 14.551423], [7.40751, 4.898453, 14.54827], [5.022606, -0.147348, 14.539606], [2.51297, 7.411585, 14.38139], [5.017453, 4.992923, 14.565358], [3.788547, 1.191788, 16.220476], [6.261669, -1.328108, 16.240416], [3.75532, 6.176805, 16.231137], [6.232852, 3.654002, 16.235962], [6.257355, 6.15496, 16.333208], [4.968929, 2.505201, -0.015182], [4.948172, 4.983126, -0.020416], [2.491923, 0.039514, -0.017856], [7.4497, 4.970649, -0.017584], [4.992715, 0.031993, -0.018784], [6.180711, 3.739708, 1.758141], [6.213057, 6.231478, 1.663492], [3.760575, 1.26934, 1.758854], [6.188135, -1.205561, 1.70362], [3.754876, 6.216515, 1.705798], [7.268309, 4.962748, 3.487619], [5.001922, -0.07649, 3.456575], [4.971844, 2.501126, 3.657405], [4.941395, 5.082169, 3.459558], [2.677803, 0.045696, 3.490857], [5.275076, 0.80954, 12.485193], [4.662817, 4.164657, 12.489576], [1.684772, 0.311565, 12.494842], [3.740407, -1.257467, 12.653651], [8.276513, 4.685311, 12.469593], [4.497796, 5.980451, 10.812254], [6.452795, 4.498169, 10.800635], [3.49715, 0.479125, 10.808501], [5.452976, -0.997797, 10.796893], [4.981863, 2.491907, 10.711163], [3.732438, -1.235732, 9.041087], [8.18349, 4.715345, 9.038241], [5.236857, 0.741976, 9.045104], [4.714608, 4.24415, 9.044662], [1.771083, 0.266905, 9.036638], [5.446624, -0.986464, 7.274793], [7.459422, -2.475943, 7.377327], [4.504377, 5.971693, 7.274719], [6.44002, 4.492039, 7.272815], [3.512397, 0.494543, 7.272833], [4.68307, 4.182139, 5.546356], [1.753512, 0.279297, 5.661796], [3.732829, -1.231355, 5.407394], [8.195829, 4.70529, 5.656582], [5.267891, 0.806721, 5.545938]]}}, {"cell": "Σ5(100) twist boundary with one Br", "site": "in place of one Co, 0.1 Å from site 6, with like sites only 2.45 Å apart, 11 neighbours at 2.34–2.77 Å and the next at 3.44", "energy_from_the_grain_eV": -0.669, "dft_version": "0.2.0", "k_mesh": [4, 4, 2], "energy_eV": -510803.82508754166, "stress_GPa": [[0.3001, 0.1425, 0.2028], [0.1425, 0.5239, -0.0566], [0.2028, -0.0566, -1.0314]], "total_site_moment_bohr_magnetons": 193.23, "start_made_by": "relaxation in the learned potential PET-OMat", "start_angstrom": {"symbols": ["Co", "Co", "Co", "Co", "Co", "Co", "Co", "Co", "Co", "Co", "Co", "Co", "Co", "Co", "Co", "Co", "Co", "Co", "Co", "Co", "Co", "Co", "Co", "Co", "Co", "Co", "Co", "Co", "Co", "Co", "Co", "Co", "Co", "Co", "Co", "Co", "Co", "Co", "Co", "Co", "Br", "Co", "Co", "Co", "Co", "Co", "Co", "Co", "Co", "Co", "Co", "Co", "Co", "Co", "Co", "Co", "Co", "Co", "Co", "Co", "Co", "Co", "Co", "Co", "Co", "Co", "Co", "Co", "Co", "Co", "Co", "Co", "Co", "Co", "Co", "Co", "Co", "Co", "Co", "Co", "Co", "Co", "Co", "Co", "Co", "Co", "Co", "Co", "Co", "Co", "Co", "Co", "Co", "Co", "Co", "Co", "Co", "Co", "Co", "Co"], "cell": [[7.453895, -2.484632, 0.0], [2.484632, 7.453895, 0.0], [0.041411, -0.082821, 18.012229]], "positions": [[7.593026, 2.409437, 14.582003], [2.446515, 2.396185, 14.580964], [2.56449, 4.795842, 14.558175], [5.004052, 2.431571, 14.417539], [7.523274, 0.006994, 14.598405], [8.777233, 3.656498, 16.255337], [3.791953, 3.625426, 16.275836], [6.258556, 1.185886, 16.255418], [1.280211, 1.149757, 16.27367], [1.308998, 3.654537, 16.365945], [2.503362, 7.459449, 0.028407], [7.456254, -0.00153, 0.014717], [7.470901, 2.502825, 0.019801], [2.508714, 2.461003, 0.020205], [2.521664, 4.983016, 0.014757], [1.261823, 1.236207, 1.783412], [1.266121, 3.726958, 1.717117], [8.719995, 3.745129, 1.772182], [3.731367, 3.706609, 1.762314], [6.245245, 1.252707, 1.784294], [2.459523, 2.442456, 3.600622], [2.489735, 4.894439, 3.433431], [2.483472, 7.479783, 3.610501], [7.505989, 0.071688, 3.447144], [7.543419, 2.533154, 3.553121], [2.756753, 5.785968, 12.507538], [7.126026, -0.797322, 12.525438], [6.635697, 2.827389, 12.545814], [8.699155, 1.229527, 12.674552], [3.289666, 2.211159, 12.494125], [6.968061, 1.023259, 10.847617], [1.462778, 2.011183, 10.824502], [8.428081, 2.987698, 10.836586], [2.947046, 3.983532, 10.812873], [7.433039, -2.478455, 10.734939], [8.616129, 1.252078, 9.134264], [3.239947, 2.158827, 9.121171], [2.684782, 5.773784, 9.088212], [7.167469, -0.733419, 9.063032], [6.711193, 2.773353, 9.045417], [3.002554, 3.91446, 7.379531], [5.146997, 2.400857, 7.148231], [7.033352, 0.976397, 7.360171], [1.430457, 1.92516, 7.31732], [8.218955, 3.067069, 7.098429], [7.187949, -0.794254, 5.557874], [6.190915, 3.705597, 5.203965], [8.665492, 1.251031, 5.304121], [3.850597, 1.27322, 5.211661], [2.728277, 5.943306, 5.461343], [2.621127, -0.076372, 14.578021], [7.413241, 4.881121, 14.590456], [5.047933, -0.174182, 14.561632], [2.520111, 7.396819, 14.417209], [5.038419, 4.97158, 14.599298], [3.808331, 1.170681, 16.252004], [6.280686, -1.340358, 16.272237], [3.771314, 6.153578, 16.253787], [6.24616, 3.634283, 16.280901], [6.274745, 6.14166, 16.366735], [4.984564, 2.48035, 0.020933], [4.965629, 4.973673, 0.018441], [2.496784, 0.022696, 0.013467], [7.481451, 4.955612, 0.011807], [5.009783, 0.012416, 0.01936], [6.213746, 3.737702, 1.752076], [6.235253, 6.220795, 1.712289], [3.763742, 1.223194, 1.791207], [6.238047, -1.239174, 1.772092], [3.735706, 6.225062, 1.778642], [7.381481, 4.985278, 3.427385], [5.046344, -0.081088, 3.621827], [4.988401, 2.498574, 3.452737], [4.957245, 5.020471, 3.530709], [2.575, -0.029182, 3.458997], [5.250429, 0.822242, 12.520051], [4.634245, 4.175852, 12.518325], [1.663195, 0.326298, 12.536616], [3.728583, -1.259831, 12.683682], [8.26133, 4.69961, 12.50884], [4.47361, 5.989716, 10.838152], [6.434724, 4.514383, 10.824617], [3.479349, 0.495561, 10.842295], [5.432183, -0.984718, 10.821038], [4.982298, 2.505421, 10.74153], [3.719669, -1.19397, 9.078048], [8.148726, 4.743407, 9.017576], [5.243634, 0.768825, 9.053258], [4.76748, 4.27336, 9.105629], [1.724999, 0.257844, 9.068844], [5.423401, -0.878158, 7.207737], [7.410904, -2.468296, 7.370108], [4.484075, 6.084256, 7.239454], [6.414115, 4.598801, 7.343929], [3.453618, 0.491618, 7.356377], [3.806466, 3.727861, 5.175017], [1.657637, 0.378613, 5.535035], [3.629315, -1.25327, 5.38039], [8.251215, 4.827054, 5.535627], [6.227055, 1.340729, 5.200494]]}, "relaxed_by_dft_angstrom": {"symbols": ["Co", "Co", "Co", "Co", "Co", "Co", "Co", "Co", "Co", "Co", "Co", "Co", "Co", "Co", "Co", "Co", "Co", "Co", "Co", "Co", "Co", "Co", "Co", "Co", "Co", "Co", "Co", "Co", "Co", "Co", "Co", "Co", "Co", "Co", "Co", "Co", "Co", "Co", "Co", "Co", "Br", "Co", "Co", "Co", "Co", "Co", "Co", "Co", "Co", "Co", "Co", "Co", "Co", "Co", "Co", "Co", "Co", "Co", "Co", "Co", "Co", "Co", "Co", "Co", "Co", "Co", "Co", "Co", "Co", "Co", "Co", "Co", "Co", "Co", "Co", "Co", "Co", "Co", "Co", "Co", "Co", "Co", "Co", "Co", "Co", "Co", "Co", "Co", "Co", "Co", "Co", "Co", "Co", "Co", "Co", "Co", "Co", "Co", "Co", "Co"], "cell": [[7.453895, -2.484632, 0.0], [2.484632, 7.453895, 0.0], [0.041411, -0.082821, 18.012229]], "positions": [[7.576416, 2.414828, 14.586728], [2.449338, 2.4035, 14.582021], [2.54936, 4.808819, 14.562853], [4.999612, 2.434526, 14.421601], [7.517035, 0.009185, 14.596452], [8.767691, 3.661566, 16.256544], [3.783146, 3.635442, 16.276296], [6.254212, 1.191288, 16.258256], [1.276199, 1.159389, 16.271837], [1.301581, 3.658835, 16.363949], [2.496273, 7.464084, 0.021469], [7.457123, 0.000865, 0.00706], [7.466842, 2.508999, 0.014195], [2.501708, 2.472248, 0.017468], [2.509597, 4.992777, 0.010102], [1.256799, 1.240019, 1.781989], [1.260299, 3.734204, 1.718155], [8.709613, 3.755035, 1.775003], [3.730938, 3.720266, 1.766159], [6.243733, 1.257605, 1.772406], [2.488357, 2.445251, 3.565571], [2.461409, 4.91857, 3.442481], [2.482974, 7.483802, 3.608397], [7.508568, 0.063979, 3.455912], [7.501855, 2.530587, 3.545081], [2.764374, 5.778922, 12.510842], [7.127861, -0.80519, 12.524682], [6.643061, 2.806846, 12.538717], [8.698894, 1.223064, 12.680037], [3.291879, 2.20529, 12.496996], [6.964875, 1.016244, 10.846937], [1.467368, 2.004486, 10.821289], [8.435461, 2.976607, 10.837835], [2.952842, 3.974394, 10.817677], [7.442715, -2.486624, 10.733288], [8.618851, 1.244269, 9.145399], [3.23478, 2.175368, 9.112531], [2.704718, 5.745158, 9.091393], [7.167704, -0.747174, 9.08292], [6.711012, 2.761003, 9.059073], [3.000923, 3.906191, 7.316632], [5.150856, 2.407446, 7.150251], [7.032825, 0.962528, 7.349156], [1.398147, 1.929153, 7.355649], [8.222006, 3.040419, 7.111126], [7.170714, -0.804694, 5.578443], [6.178946, 3.68968, 5.219022], [8.677255, 1.22597, 5.311554], [3.853586, 1.313124, 5.220992], [2.779698, 5.960067, 5.467609], [2.611349, -0.069808, 14.579137], [7.407913, 4.888519, 14.585483], [5.039338, -0.157499, 14.565669], [2.513931, 7.399248, 14.416243], [5.02349, 4.974909, 14.598266], [3.801381, 1.17755, 16.256983], [6.271843, -1.333438, 16.269257], [3.765992, 6.160343, 16.256802], [6.239766, 3.643939, 16.278915], [6.265627, 6.147115, 16.361757], [4.979505, 2.491369, 0.012654], [4.962591, 4.982762, 0.01642], [2.487428, 0.022149, 0.008305], [7.476934, 4.969345, 0.006659], [5.002561, 0.016715, 0.013372], [6.215418, 3.74662, 1.754993], [6.228986, 6.228074, 1.71462], [3.756459, 1.228454, 1.77865], [6.236036, -1.231134, 1.776336], [3.728466, 6.227235, 1.77926], [7.392679, 5.009364, 3.438615], [5.029072, -0.030731, 3.581791], [4.993915, 2.49245, 3.423834], [4.971952, 5.00266, 3.522152], [2.552716, -0.027044, 3.4698], [5.254396, 0.817991, 12.517557], [4.650232, 4.165309, 12.518435], [1.668568, 0.319452, 12.533782], [3.729809, -1.258518, 12.68664], [8.259831, 4.689326, 12.508909], [4.479192, 5.97891, 10.83946], [6.436429, 4.499062, 10.830365], [3.48492, 0.491495, 10.842846], [5.435827, -0.99677, 10.819162], [4.978436, 2.499682, 10.724016], [3.728424, -1.211261, 9.099046], [8.162463, 4.712921, 9.045226], [5.239595, 0.765216, 9.058098], [4.767412, 4.273318, 9.102012], [1.73711, 0.24454, 9.078779], [5.433299, -0.921988, 7.228981], [7.407113, -2.496646, 7.382064], [4.514124, 6.104724, 7.236051], [6.444144, 4.601846, 7.323149], [3.477612, 0.479899, 7.334968], [3.813056, 3.731306, 5.133747], [1.681005, 0.421844, 5.564613], [3.682778, -1.229116, 5.387227], [8.269873, 4.776863, 5.541188], [6.201734, 1.339042, 5.220629]]}}], "run_times": ["r²SCAN equation of state in the DFT code (1 atoms): 20 s on 16 vCPUs (Intel Xeon).", "vibrations with the learned potential PET-OMat (108 atoms): 93 s on 16 vCPUs (AMD EPYC).", "search for sites, and vibrations, with the learned potential PET-OMat, 4 runs (88 to 108 atoms): 131 to 308 s each on 16 vCPUs (AMD EPYC).", "r²SCAN relaxation, 2 runs (108 atoms): 507 to 1,706 s each on 16 vCPUs (AMD EPYC).", "search for the boundary's structure with the learned potential PET-OMat, 3 runs (88 to 100 atoms): 51 to 63 s each on 16 vCPUs (AMD EPYC).", "r²SCAN relaxation, 12 runs (88 to 100 atoms): 666 to 7,968 s each on 60 vCPUs (AMD EPYC, Intel Xeon)."]}